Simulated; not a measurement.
{"material": "Bi in Ni at 550 K", "family": "solutes at the grain boundaries of a chip's metals", "design": {"metal": "Ni", "solute": "Bi", "kelvin": 550}, "subject": "A solute's segregation to high-angle grain boundaries of a metal", "method": "The DFT code: r²SCAN with PAW at 420 eV and Gaussian smearing of 0.2 eV, extrapolated to none, with spin where the host is Ni, and a starting spin on solutes that may keep one. One solute lies in a cube of 108 atoms, or at one of three high-angle boundaries in a periodic bicrystal of 88 to 100. The learned potential PET-OMat (or PET-MAD, for O and F in Ni) picks up to four sites at each, and DFT relaxes them. The boundaries' widths, the harmonic vibrations and the thermal expansion come from such a potential. White and Coghlan's isotherm combines the sites. Each energy is corrected, from DFT's stress, for the strain that the cell would release if the grain could swell or the boundary widen. The boundary's stiffness is the potential's.", "check_against_measurements": {"summary": "Fourteen pairs, eleven in Cu or Ni and one each in Al, Pt and Nb, were compared with tracer diffusion, Auger spectra, microanalysis and boundary energies (among them Divinski and co-workers' on Ag, Bi, Ge and Ni in Cu), whose methods can differ by 0.3 eV, and by 0.9 for Fe in Cu. The change between two solutes, which was tested only in Cu and Ni, was 0.28 eV off, against 0.46 for predicting no change (in Cu alone, 0.27 against 0.34), with 17 of 18 large changes in the right direction, and our values were on average 0.2 eV too strong, and up to 0.5, or 0.7 for Co in Nb, a metal that isn't offered because one of our boundaries in it is unsound. The measured values were about 0.6 of ours, so the error grows with the strength, and none stronger than −1.1 eV was checked outside Fe. In Fe, which isn't offered, ten pairs did worse than predicting no change (0.55 against 0.35). Six more pairs, whose measurements are probably only bounds, came out 0.2 to 0.7 eV stronger than those, and nothing checks a solute in Ag, the deepest site or the added volume. The clean boundaries' energies, which the reports print, failed a check against hot metals (0.92 J/m² in Cu, against 0.63).", "properties": {"free energy of segregation to the boundaries": {"bar": "missed, with an error in a change of 0.28 eV on the fourteen pairs that we picked after seeing the measurements and before calculating, which is just at the bar and beats the 0.46 of predicting no change, and of 0.47 eV, with 12 of 18 large changes in the right direction, under the rules as first written, where predicting no change gives 0.39", "least_change_taken_as_resolved": "0.55 eV"}}, "failed": {"a clean boundary's energy": "an error in a change of 0.60 in the logarithm, against a bar of 0.30 and 0.50 for predicting no change"}}, "limits": "Three ordered boundaries stand for a polycrystal's. The sites fill independently, so solutes neither attract nor repel one another, beyond their own images 7 to 10 Å away. Whether the solute would dissolve or precipitate isn't tested. A site is set aside if the boundary rebuilds around it and stays so without the solute. In the small cell one grain can slide about 1 Å towards a solute. Such sites are kept, and their number is rough. A solute with no preference comes out near −0.05 eV, since the sites that are counted can make several monolayers. A solute with spin starts from one state in each cell, and no lower one is sought. In test cells of non-magnetic metals, of which only Cu's had a grain boundary, other starts lowered none by more than 0.13 eV, except Co in Au (0.7 eV).", "values": [{"property": "volume that one dissolved atom adds", "value": 12.574, "unit": "Å³"}, {"property": "free energy of segregation to the boundaries", "value": -1.131, "unit": "eV"}, {"property": "segregation energy at the deepest site that was calculated", "value": -1.526, "unit": "eV"}], "free_energy_of_segregation_eV_by_kelvin": {"400": -1.132, "500": -1.131, "600": -1.131, "700": -1.129, "800": -1.126, "900": -1.121}, "report": "Ni is fcc here, with a = 3.478 Å and a bulk modulus of 220 GPa, and is ferromagnetic, with 0.80 µB an atom.\nIn the grain, Bi (in place of one Ni, 12 neighbours at 2.57 Å and the next at 3.49) changes the volume by +12.57 Å³, or +120% of one Ni atom's. The learned potential PET-OMat relaxed that cell, and r²SCAN's forces on it were too small to ask for a further step.\nThe energy to move one Bi from the grain to each site, without vibrations, so that a negative one attracts it. The learned potential PET-OMat picked and first relaxed these sites, and r²SCAN in the DFT code relaxed them further wherever its forces asked for that. A site's number names a place in that clean boundary, and is the same for every solute in this metal. Its count can take in other sites that are nearly alike.\n  Σ5(210) tilt, clean 1.42 J/m² at 0 K:\n    -1.53 eV, counted as 7.4 sites/nm² (in place of one Ni, 0.0 Å from site 3, 12 neighbours at 2.66–2.72 Å and the next at 3.48)\n    -1.06 eV, counted as 14.8 sites/nm² (in place of one Ni, 0.3 Å from site 2, 12 neighbours at 2.52–3.01 Å and the next at 3.26)\n    -0.88 eV, counted as 7.4 sites/nm² (in place of one Ni, 0.2 Å from site 1, with like sites only 2.18 Å apart, 10 neighbours at 2.34–2.77 Å and the next at 3.38)\n  Σ9(221) tilt, clean 1.30 J/m² at 0 K:\n    -0.90 eV, counted as 11.0 sites/nm² (in place of one Ni, 0.3 Å from site 2, with like sites only 2.46 Å apart, 11 neighbours at 2.41–2.80 Å and the next at 3.21)\n    -0.74 eV, counted as 11.0 sites/nm² (in place of one Ni, 0.1 Å from site 1, with like sites only 2.46 Å apart, 10 neighbours at 2.47–2.60 Å and the next at 3.36)\n    -0.73 eV, counted as 11.0 sites/nm² (in place of one Ni, 0.2 Å from site 3, with like sites only 2.46 Å apart, 13 neighbours at 2.52–3.14 Å and the next at 3.60)\n  Σ5(100) twist, clean 1.24 J/m² at 0 K:\n    -1.22 eV, counted as 6.6 sites/nm² (in place of one Ni, 0.0 Å from site 2, 12 neighbours at 2.63–2.68 Å and the next at 3.42)\n    -1.09 eV, counted as 26.4 sites/nm² (in place of one Ni, 0.2 Å from site 1, with like sites only 2.27 Å apart, 11 neighbours at 2.42–2.93 Å and the next at 3.22)\nTo the three boundaries together, at 550 K and a quarter of a monolayer, the free energy of segregation is -1.13 eV. It would be -1.15 without the vibrations and thermal expansion, which are the learned potential's, on the structures that it relaxed.", "cells": [{"cell": "clean grain", "dft_version": "0.2.0", "k_mesh": [6, 6, 6], "energy_eV": -631290.782181443, "stress_GPa": [[-0.0694, 0.0, 0.0], [0.0, -0.0694, -0.0], [0.0, -0.0, -0.0694]], "total_site_moment_bohr_magnetons": 86.29, "start_made_by": "the ideal lattice", "start_angstrom": {"symbols": ["Ni", "Ni", "Ni", "Ni", "Ni", "Ni", "Ni", "Ni", "Ni", "Ni", "Ni", "Ni", "Ni", "Ni", "Ni", "Ni", "Ni", "Ni", "Ni", "Ni", "Ni", "Ni", "Ni", "Ni", "Ni", "Ni", "Ni", "Ni", "Ni", "Ni", "Ni", "Ni", "Ni", "Ni", "Ni", "Ni", "Ni", "Ni", "Ni", "Ni", "Ni", "Ni", "Ni", "Ni", "Ni", "Ni", "Ni", "Ni", "Ni", "Ni", "Ni", "Ni", "Ni", "Ni", "Ni", "Ni", "Ni", "Ni", "Ni", "Ni", "Ni", "Ni", "Ni", "Ni", "Ni", "Ni", "Ni", "Ni", "Ni", "Ni", "Ni", "Ni", "Ni", "Ni", "Ni", "Ni", "Ni", "Ni", "Ni", "Ni", "Ni", "Ni", "Ni", "Ni", "Ni", "Ni", "Ni", "Ni", "Ni", "Ni", "Ni", "Ni", "Ni", "Ni", "Ni", "Ni", "Ni", "Ni", "Ni", "Ni", "Ni", "Ni", "Ni", "Ni", "Ni", "Ni", "Ni", "Ni"], "cell": [[10.4352, 0.0, 0.0], [0.0, 10.4352, 0.0], [0.0, 0.0, 10.4352]], "positions": [[0.0, 0.0, 0.0], [0.0, 1.7392, 1.7392], [1.7392, 0.0, 1.7392], [1.7392, 1.7392, 0.0], [0.0, 0.0, 3.4784], [0.0, 1.7392, 5.2176], [1.7392, 0.0, 5.2176], [1.7392, 1.7392, 3.4784], [0.0, 0.0, 6.9568], [0.0, 1.7392, 8.696], [1.7392, 0.0, 8.696], [1.7392, 1.7392, 6.9568], [0.0, 3.4784, 0.0], [0.0, 5.2176, 1.7392], [1.7392, 3.4784, 1.7392], [1.7392, 5.2176, 0.0], [0.0, 3.4784, 3.4784], [0.0, 5.2176, 5.2176], [1.7392, 3.4784, 5.2176], [1.7392, 5.2176, 3.4784], [0.0, 3.4784, 6.9568], [0.0, 5.2176, 8.696], [1.7392, 3.4784, 8.696], [1.7392, 5.2176, 6.9568], [0.0, 6.9568, 0.0], [0.0, 8.696, 1.7392], [1.7392, 6.9568, 1.7392], [1.7392, 8.696, 0.0], [0.0, 6.9568, 3.4784], [0.0, 8.696, 5.2176], [1.7392, 6.9568, 5.2176], [1.7392, 8.696, 3.4784], [0.0, 6.9568, 6.9568], [0.0, 8.696, 8.696], [1.7392, 6.9568, 8.696], [1.7392, 8.696, 6.9568], [3.4784, 0.0, 0.0], [3.4784, 1.7392, 1.7392], [5.2176, 0.0, 1.7392], [5.2176, 1.7392, 0.0], [3.4784, 0.0, 3.4784], [3.4784, 1.7392, 5.2176], [5.2176, 0.0, 5.2176], [5.2176, 1.7392, 3.4784], [3.4784, 0.0, 6.9568], [3.4784, 1.7392, 8.696], [5.2176, 0.0, 8.696], [5.2176, 1.7392, 6.9568], [3.4784, 3.4784, 0.0], [3.4784, 5.2176, 1.7392], [5.2176, 3.4784, 1.7392], [5.2176, 5.2176, 0.0], [3.4784, 3.4784, 3.4784], [3.4784, 5.2176, 5.2176], [5.2176, 3.4784, 5.2176], [5.2176, 5.2176, 3.4784], [3.4784, 3.4784, 6.9568], [3.4784, 5.2176, 8.696], [5.2176, 3.4784, 8.696], [5.2176, 5.2176, 6.9568], [3.4784, 6.9568, 0.0], [3.4784, 8.696, 1.7392], [5.2176, 6.9568, 1.7392], [5.2176, 8.696, 0.0], [3.4784, 6.9568, 3.4784], [3.4784, 8.696, 5.2176], [5.2176, 6.9568, 5.2176], [5.2176, 8.696, 3.4784], [3.4784, 6.9568, 6.9568], [3.4784, 8.696, 8.696], [5.2176, 6.9568, 8.696], [5.2176, 8.696, 6.9568], [6.9568, 0.0, 0.0], [6.9568, 1.7392, 1.7392], [8.696, 0.0, 1.7392], [8.696, 1.7392, 0.0], [6.9568, 0.0, 3.4784], [6.9568, 1.7392, 5.2176], [8.696, 0.0, 5.2176], [8.696, 1.7392, 3.4784], [6.9568, 0.0, 6.9568], [6.9568, 1.7392, 8.696], [8.696, 0.0, 8.696], [8.696, 1.7392, 6.9568], [6.9568, 3.4784, 0.0], [6.9568, 5.2176, 1.7392], [8.696, 3.4784, 1.7392], [8.696, 5.2176, 0.0], [6.9568, 3.4784, 3.4784], [6.9568, 5.2176, 5.2176], [8.696, 3.4784, 5.2176], [8.696, 5.2176, 3.4784], [6.9568, 3.4784, 6.9568], [6.9568, 5.2176, 8.696], [8.696, 3.4784, 8.696], [8.696, 5.2176, 6.9568], [6.9568, 6.9568, 0.0], [6.9568, 8.696, 1.7392], [8.696, 6.9568, 1.7392], [8.696, 8.696, 0.0], [6.9568, 6.9568, 3.4784], [6.9568, 8.696, 5.2176], [8.696, 6.9568, 5.2176], [8.696, 8.696, 3.4784], [6.9568, 6.9568, 6.9568], [6.9568, 8.696, 8.696], [8.696, 6.9568, 8.696], [8.696, 8.696, 6.9568]]}, "relaxed_by_dft_angstrom": {"symbols": ["Ni", "Ni", "Ni", "Ni", "Ni", "Ni", "Ni", "Ni", "Ni", "Ni", "Ni", "Ni", "Ni", "Ni", "Ni", "Ni", "Ni", "Ni", "Ni", "Ni", "Ni", "Ni", "Ni", "Ni", "Ni", "Ni", "Ni", "Ni", "Ni", "Ni", "Ni", "Ni", "Ni", "Ni", "Ni", "Ni", "Ni", "Ni", "Ni", "Ni", "Ni", "Ni", "Ni", "Ni", "Ni", "Ni", "Ni", "Ni", "Ni", "Ni", "Ni", "Ni", "Ni", "Ni", "Ni", "Ni", "Ni", "Ni", "Ni", "Ni", "Ni", "Ni", "Ni", "Ni", "Ni", "Ni", "Ni", "Ni", "Ni", "Ni", "Ni", "Ni", "Ni", "Ni", "Ni", "Ni", "Ni", "Ni", "Ni", "Ni", "Ni", "Ni", "Ni", "Ni", "Ni", "Ni", "Ni", "Ni", "Ni", "Ni", "Ni", "Ni", "Ni", "Ni", "Ni", "Ni", "Ni", "Ni", "Ni", "Ni", "Ni", "Ni", "Ni", "Ni", "Ni", "Ni", "Ni", "Ni"], "cell": [[10.4352, 0.0, 0.0], [0.0, 10.4352, 0.0], [0.0, 0.0, 10.4352]], "positions": [[-0.0, -0.0, -0.0], [-0.0, 1.7392, 1.7392], [1.7392, -0.0, 1.7392], [1.7392, 1.7392, -0.0], [-0.0, -0.0, 3.4784], [-0.0, 1.7392, 5.2176], [1.7392, -0.0, 5.2176], [1.7392, 1.7392, 3.4784], [-0.0, -0.0, 6.9568], [-0.0, 1.7392, 8.696], [1.7392, -0.0, 8.696], [1.7392, 1.7392, 6.9568], [-0.0, 3.4784, -0.0], [-0.0, 5.2176, 1.7392], [1.7392, 3.4784, 1.7392], [1.7392, 5.2176, -0.0], [-0.0, 3.4784, 3.4784], [-0.0, 5.2176, 5.2176], [1.7392, 3.4784, 5.2176], [1.7392, 5.2176, 3.4784], [-0.0, 3.4784, 6.9568], [-0.0, 5.2176, 8.696], [1.7392, 3.4784, 8.696], [1.7392, 5.2176, 6.9568], [-0.0, 6.9568, -0.0], [-0.0, 8.696, 1.7392], [1.7392, 6.9568, 1.7392], [1.7392, 8.696, -0.0], [-0.0, 6.9568, 3.4784], [-0.0, 8.696, 5.2176], [1.7392, 6.9568, 5.2176], [1.7392, 8.696, 3.4784], [-0.0, 6.9568, 6.9568], [-0.0, 8.696, 8.696], [1.7392, 6.9568, 8.696], [1.7392, 8.696, 6.9568], [3.4784, -0.0, -0.0], [3.4784, 1.7392, 1.7392], [5.2176, -0.0, 1.7392], [5.2176, 1.7392, -0.0], [3.4784, -0.0, 3.4784], [3.4784, 1.7392, 5.2176], [5.2176, -0.0, 5.2176], [5.2176, 1.7392, 3.4784], [3.4784, -0.0, 6.9568], [3.4784, 1.7392, 8.696], [5.2176, -0.0, 8.696], [5.2176, 1.7392, 6.9568], [3.4784, 3.4784, -0.0], [3.4784, 5.2176, 1.7392], [5.2176, 3.4784, 1.7392], [5.2176, 5.2176, -0.0], [3.4784, 3.4784, 3.4784], [3.4784, 5.2176, 5.2176], [5.2176, 3.4784, 5.2176], [5.2176, 5.2176, 3.4784], [3.4784, 3.4784, 6.9568], [3.4784, 5.2176, 8.696], [5.2176, 3.4784, 8.696], [5.2176, 5.2176, 6.9568], [3.4784, 6.9568, -0.0], [3.4784, 8.696, 1.7392], [5.2176, 6.9568, 1.7392], [5.2176, 8.696, -0.0], [3.4784, 6.9568, 3.4784], [3.4784, 8.696, 5.2176], [5.2176, 6.9568, 5.2176], [5.2176, 8.696, 3.4784], [3.4784, 6.9568, 6.9568], [3.4784, 8.696, 8.696], [5.2176, 6.9568, 8.696], [5.2176, 8.696, 6.9568], [6.9568, -0.0, -0.0], [6.9568, 1.7392, 1.7392], [8.696, -0.0, 1.7392], [8.696, 1.7392, -0.0], [6.9568, -0.0, 3.4784], [6.9568, 1.7392, 5.2176], [8.696, -0.0, 5.2176], [8.696, 1.7392, 3.4784], [6.9568, -0.0, 6.9568], [6.9568, 1.7392, 8.696], [8.696, -0.0, 8.696], [8.696, 1.7392, 6.9568], [6.9568, 3.4784, -0.0], [6.9568, 5.2176, 1.7392], [8.696, 3.4784, 1.7392], [8.696, 5.2176, -0.0], [6.9568, 3.4784, 3.4784], [6.9568, 5.2176, 5.2176], [8.696, 3.4784, 5.2176], [8.696, 5.2176, 3.4784], [6.9568, 3.4784, 6.9568], [6.9568, 5.2176, 8.696], [8.696, 3.4784, 8.696], [8.696, 5.2176, 6.9568], [6.9568, 6.9568, -0.0], [6.9568, 8.696, 1.7392], [8.696, 6.9568, 1.7392], [8.696, 8.696, -0.0], [6.9568, 6.9568, 3.4784], [6.9568, 8.696, 5.2176], [8.696, 6.9568, 5.2176], [8.696, 8.696, 3.4784], [6.9568, 6.9568, 6.9568], [6.9568, 8.696, 8.696], [8.696, 6.9568, 8.696], [8.696, 8.696, 6.9568]]}}, {"cell": "grain with one Bi", "site": "in place of one Ni, 12 neighbours at 2.57 Å and the next at 3.49", "energy_from_the_grain_eV": 0.0, "dft_version": "0.2.0", "k_mesh": [6, 6, 6], "energy_eV": -637854.5339880532, "stress_GPa": [[-2.506, -0.0, -0.0], [-0.0, -2.506, -0.0], [-0.0, -0.0, -2.506]], "total_site_moment_bohr_magnetons": 83.16, "start_made_by": "relaxation in the learned potential PET-OMat", "start_angstrom": {"symbols": ["Bi", "Ni", "Ni", "Ni", "Ni", "Ni", "Ni", "Ni", "Ni", "Ni", "Ni", "Ni", "Ni", "Ni", "Ni", "Ni", "Ni", "Ni", "Ni", "Ni", "Ni", "Ni", "Ni", "Ni", "Ni", "Ni", "Ni", "Ni", "Ni", "Ni", "Ni", "Ni", "Ni", "Ni", "Ni", "Ni", "Ni", "Ni", "Ni", "Ni", "Ni", "Ni", "Ni", "Ni", "Ni", "Ni", "Ni", "Ni", "Ni", "Ni", "Ni", "Ni", "Ni", "Ni", "Ni", "Ni", "Ni", "Ni", "Ni", "Ni", "Ni", "Ni", "Ni", "Ni", "Ni", "Ni", "Ni", "Ni", "Ni", "Ni", "Ni", "Ni", "Ni", "Ni", "Ni", "Ni", "Ni", "Ni", "Ni", "Ni", "Ni", "Ni", "Ni", "Ni", "Ni", "Ni", "Ni", "Ni", "Ni", "Ni", "Ni", "Ni", "Ni", "Ni", "Ni", "Ni", "Ni", "Ni", "Ni", "Ni", "Ni", "Ni", "Ni", "Ni", "Ni", "Ni", "Ni", "Ni"], "cell": [[10.4352, 0.0, 0.0], [0.0, 10.4352, 0.0], [0.0, 0.0, 10.4352]], "positions": [[0.001141, 0.002503, 0.005775], [0.001141, 1.820658, 1.82393], [1.819296, 0.002503, 1.82393], [1.819296, 1.820658, 0.005775], [0.001141, 0.002503, 3.498478], [0.001141, 1.747407, 5.223375], [1.746045, 0.002503, 5.223375], [1.753179, 1.75454, 3.502952], [0.001141, 0.002503, 6.948272], [0.001141, 1.820658, 8.62282], [1.819296, 0.002503, 8.62282], [1.753179, 1.75454, 6.943798], [0.001141, 3.495206, 0.005775], [0.001141, 5.220103, 1.750679], [1.753179, 3.49968, 1.757812], [1.746045, 5.220103, 0.005775], [0.001141, 3.508341, 3.511613], [0.001141, 5.220103, 5.223375], [1.748748, 3.487686, 5.223375], [1.748748, 5.220103, 3.490958], [0.001141, 3.508341, 6.935137], [0.001141, 5.220103, 8.696071], [1.753179, 3.49968, 8.688938], [1.748748, 5.220103, 6.955792], [0.001141, 6.945, 0.005775], [0.001141, 8.619548, 1.82393], [1.753179, 6.940526, 1.757812], [1.819296, 8.619548, 0.005775], [0.001141, 6.931865, 3.511613], [0.001141, 8.692799, 5.223375], [1.748748, 6.95252, 5.223375], [1.753179, 8.685666, 3.502952], [0.001141, 6.931865, 6.935137], [0.001141, 8.619548, 8.62282], [1.753179, 6.940526, 8.688938], [1.753179, 8.685666, 6.943798], [3.493844, 0.002503, 0.005775], [3.498318, 1.75454, 1.757812], [5.218741, 0.002503, 1.750679], [5.218741, 1.747407, 0.005775], [3.506979, 0.002503, 3.511613], [3.486325, 1.75011, 5.223375], [5.218741, 0.002503, 5.223375], [5.218741, 1.75011, 3.490958], [3.506979, 0.002503, 6.935137], [3.498318, 1.75454, 8.688938], [5.218741, 0.002503, 8.696071], [5.218741, 1.75011, 6.955792], [3.506979, 3.508341, 0.005775], [3.486325, 5.220103, 1.753382], [5.218741, 3.487686, 1.753382], [5.218741, 5.220103, 0.005775], [3.485155, 3.486516, 3.489788], [3.48465, 5.220103, 5.223375], [5.218741, 3.486011, 5.223375], [5.218741, 5.220103, 3.489283], [3.485155, 3.486516, 6.956962], [3.486325, 5.220103, 8.693368], [5.218741, 3.487686, 8.693368], [5.218741, 5.220103, 6.957467], [3.506979, 6.931865, 0.005775], [3.498318, 8.685666, 1.757812], [5.218741, 6.95252, 1.753382], [5.218741, 8.692799, 0.005775], [3.485155, 6.95369, 3.489788], [3.486325, 8.690096, 5.223375], [5.218741, 6.954195, 5.223375], [5.218741, 8.690096, 3.490958], [3.485155, 6.95369, 6.956962], [3.498318, 8.685666, 8.688938], [5.218741, 6.95252, 8.693368], [5.218741, 8.690096, 6.955792], [6.943639, 0.002503, 0.005775], [6.939165, 1.75454, 1.757812], [8.618186, 0.002503, 1.82393], [8.618186, 1.820658, 0.005775], [6.930503, 0.002503, 3.511613], [6.951158, 1.75011, 5.223375], [8.691438, 0.002503, 5.223375], [8.684304, 1.75454, 3.502952], [6.930503, 0.002503, 6.935137], [6.939165, 1.75454, 8.688938], [8.618186, 0.002503, 8.62282], [8.684304, 1.75454, 6.943798], [6.930503, 3.508341, 0.005775], [6.951158, 5.220103, 1.753382], [8.684304, 3.49968, 1.757812], [8.691438, 5.220103, 0.005775], [6.952328, 3.486516, 3.489788], [6.952833, 5.220103, 5.223375], [8.688734, 3.487686, 5.223375], [8.688734, 5.220103, 3.490958], [6.952328, 3.486516, 6.956962], [6.951158, 5.220103, 8.693368], [8.684304, 3.49968, 8.688938], [8.688734, 5.220103, 6.955792], [6.930503, 6.931865, 0.005775], [6.939165, 8.685666, 1.757812], [8.684304, 6.940526, 1.757812], [8.618186, 8.619548, 0.005775], [6.952328, 6.95369, 3.489788], [6.951158, 8.690096, 5.223375], [8.688734, 6.95252, 5.223375], [8.684304, 8.685666, 3.502952], [6.952328, 6.95369, 6.956962], [6.939165, 8.685666, 8.688938], [8.684304, 6.940526, 8.688938], [8.684304, 8.685666, 6.943798]]}, "relaxed_by_dft_angstrom": {"symbols": ["Bi", "Ni", "Ni", "Ni", "Ni", "Ni", "Ni", "Ni", "Ni", "Ni", "Ni", "Ni", "Ni", "Ni", "Ni", "Ni", "Ni", "Ni", "Ni", "Ni", "Ni", "Ni", "Ni", "Ni", "Ni", "Ni", "Ni", "Ni", "Ni", "Ni", "Ni", "Ni", "Ni", "Ni", "Ni", "Ni", "Ni", "Ni", "Ni", "Ni", "Ni", "Ni", "Ni", "Ni", "Ni", "Ni", "Ni", "Ni", "Ni", "Ni", "Ni", "Ni", "Ni", "Ni", "Ni", "Ni", "Ni", "Ni", "Ni", "Ni", "Ni", "Ni", "Ni", "Ni", "Ni", "Ni", "Ni", "Ni", "Ni", "Ni", "Ni", "Ni", "Ni", "Ni", "Ni", "Ni", "Ni", "Ni", "Ni", "Ni", "Ni", "Ni", "Ni", "Ni", "Ni", "Ni", "Ni", "Ni", "Ni", "Ni", "Ni", "Ni", "Ni", "Ni", "Ni", "Ni", "Ni", "Ni", "Ni", "Ni", "Ni", "Ni", "Ni", "Ni", "Ni", "Ni", "Ni", "Ni"], "cell": [[10.4352, 0.0, 0.0], [0.0, 10.4352, 0.0], [0.0, 0.0, 10.4352]], "positions": [[0.001141, 0.002503, 0.005775], [0.001141, 1.820658, 1.82393], [1.819296, 0.002503, 1.82393], [1.819296, 1.820658, 0.005775], [0.001141, 0.002503, 3.498478], [0.001141, 1.747407, 5.223375], [1.746045, 0.002503, 5.223375], [1.753178, 1.75454, 3.502952], [0.001141, 0.002503, 6.948272], [0.001141, 1.820658, 8.62282], [1.819296, 0.002503, 8.62282], [1.753178, 1.75454, 6.943798], [0.001141, 3.495206, 0.005775], [0.001141, 5.220103, 1.750679], [1.753178, 3.49968, 1.757812], [1.746045, 5.220103, 0.005775], [0.001141, 3.508341, 3.511613], [0.001141, 5.220103, 5.223375], [1.748748, 3.487686, 5.223375], [1.748748, 5.220103, 3.490958], [0.001141, 3.508341, 6.935137], [0.001141, 5.220103, 8.696071], [1.753178, 3.49968, 8.688938], [1.748748, 5.220103, 6.955792], [0.001141, 6.945, 0.005775], [0.001141, 8.619548, 1.82393], [1.753178, 6.940526, 1.757812], [1.819296, 8.619548, 0.005775], [0.001141, 6.931865, 3.511613], [0.001141, 8.692799, 5.223375], [1.748748, 6.95252, 5.223375], [1.753178, 8.685666, 3.502952], [0.001141, 6.931865, 6.935137], [0.001141, 8.619548, 8.62282], [1.753178, 6.940526, 8.688938], [1.753178, 8.685666, 6.943798], [3.493844, 0.002503, 0.005775], [3.498318, 1.75454, 1.757812], [5.218741, 0.002503, 1.750679], [5.218741, 1.747407, 0.005775], [3.506979, 0.002503, 3.511613], [3.486324, 1.75011, 5.223375], [5.218741, 0.002503, 5.223375], [5.218741, 1.75011, 3.490958], [3.506979, 0.002503, 6.935137], [3.498318, 1.75454, 8.688938], [5.218741, 0.002503, 8.696071], [5.218741, 1.75011, 6.955792], [3.506979, 3.508341, 0.005775], [3.486324, 5.220103, 1.753382], [5.218741, 3.487686, 1.753382], [5.218741, 5.220103, 0.005775], [3.485154, 3.486516, 3.489788], [3.484649, 5.220103, 5.223375], [5.218741, 3.486011, 5.223375], [5.218741, 5.220103, 3.489283], [3.485154, 3.486516, 6.956962], [3.486324, 5.220103, 8.693368], [5.218741, 3.487686, 8.693368], [5.218741, 5.220103, 6.957467], [3.506979, 6.931865, 0.005775], [3.498318, 8.685666, 1.757812], [5.218741, 6.95252, 1.753382], [5.218741, 8.692799, 0.005775], [3.485154, 6.95369, 3.489788], [3.486324, 8.690096, 5.223375], [5.218741, 6.954195, 5.223375], [5.218741, 8.690096, 3.490958], [3.485154, 6.95369, 6.956962], [3.498318, 8.685666, 8.688938], [5.218741, 6.95252, 8.693368], [5.218741, 8.690096, 6.955792], [6.943638, 0.002503, 0.005775], [6.939164, 1.75454, 1.757812], [8.618186, 0.002503, 1.82393], [8.618186, 1.820658, 0.005775], [6.930503, 0.002503, 3.511613], [6.951158, 1.75011, 5.223375], [8.691437, 0.002503, 5.223375], [8.684304, 1.75454, 3.502952], [6.930503, 0.002503, 6.935137], [6.939164, 1.75454, 8.688938], [8.618186, 0.002503, 8.62282], [8.684304, 1.75454, 6.943798], [6.930503, 3.508341, 0.005775], [6.951158, 5.220103, 1.753382], [8.684304, 3.49968, 1.757812], [8.691437, 5.220103, 0.005775], [6.952328, 3.486516, 3.489788], [6.952833, 5.220103, 5.223375], [8.688734, 3.487686, 5.223375], [8.688734, 5.220103, 3.490958], [6.952328, 3.486516, 6.956962], [6.951158, 5.220103, 8.693368], [8.684304, 3.49968, 8.688938], [8.688734, 5.220103, 6.955792], [6.930503, 6.931865, 0.005775], [6.939164, 8.685666, 1.757812], [8.684304, 6.940526, 1.757812], [8.618186, 8.619548, 0.005775], [6.952328, 6.95369, 3.489788], [6.951158, 8.690096, 5.223375], [8.688734, 6.95252, 5.223375], [8.684304, 8.685666, 3.502952], [6.952328, 6.95369, 6.956962], [6.939164, 8.685666, 8.688938], [8.684304, 6.940526, 8.688938], [8.684304, 8.685666, 6.943798]]}}, {"cell": "clean Σ5(210) tilt boundary", "dft_version": "0.2.0", "k_mesh": [5, 4, 2], "energy_eV": -514375.4687607335, "stress_GPa": [[2.1371, 0.0001, -0.1348], [0.0001, 3.2277, -0.0637], [-0.1348, -0.0637, -0.5934]], "total_site_moment_bohr_magnetons": 72.12, "start_made_by": "relaxation in the learned potential PET-OMat", "start_angstrom": {"symbols": ["Ni", "Ni", "Ni", "Ni", "Ni", "Ni", "Ni", "Ni", "Ni", "Ni", "Ni", "Ni", "Ni", "Ni", "Ni", "Ni", "Ni", "Ni", "Ni", "Ni", "Ni", "Ni", "Ni", "Ni", "Ni", "Ni", "Ni", "Ni", "Ni", "Ni", "Ni", "Ni", "Ni", "Ni", "Ni", "Ni", "Ni", "Ni", "Ni", "Ni", "Ni", "Ni", "Ni", "Ni", "Ni", "Ni", "Ni", "Ni", "Ni", "Ni", "Ni", "Ni", "Ni", "Ni", "Ni", "Ni", "Ni", "Ni", "Ni", "Ni", "Ni", "Ni", "Ni", "Ni", "Ni", "Ni", "Ni", "Ni", "Ni", "Ni", "Ni", "Ni", "Ni", "Ni", "Ni", "Ni", "Ni", "Ni", "Ni", "Ni", "Ni", "Ni", "Ni", "Ni", "Ni", "Ni", "Ni", "Ni"], "cell": [[6.9568, 0.0, 0.0], [0.0, 7.777939, -0.0], [-0.028987, 1.490772, 17.769768]], "positions": [[1.725689, 1.976491, 14.00694], [3.465594, 3.524766, 14.529342], [1.725414, 5.067471, 15.390601], [1.724205, 2.766764, 16.230009], [3.46329, 4.294978, 16.908952], [6.940482, 1.99427, 17.748361], [1.750888, 2.046204, 0.839851], [3.490792, 3.594479, 1.362253], [3.485547, 1.214253, 2.464736], [1.741833, 2.018969, 4.109696], [1.741341, 7.460923, 3.548519], [6.948535, 8.245686, 12.904457], [1.735941, 1.999016, 11.820674], [3.474649, 3.552001, 11.259497], [3.475516, 1.204352, 10.425096], [1.737266, 2.798121, 9.601908], [1.737673, 8.230225, 8.861344], [3.477462, 2.002513, 8.084547], [1.73902, 3.568457, 7.284646], [1.739609, 1.229714, 6.507849], [3.479215, 2.772849, 5.767285], [3.480165, 0.477648, 4.944097], [3.464889, 5.86546, 14.00694], [5.204794, 7.413736, 14.529342], [3.464614, 8.956441, 15.390601], [3.463405, 6.655733, 16.230009], [5.20249, 8.183947, 16.908952], [1.722882, 5.88324, 17.748361], [3.490088, 5.935173, 0.839851], [5.229992, 7.483448, 1.362253], [5.224747, 5.103223, 2.464736], [3.481033, 5.907939, 4.109696], [3.480541, 3.571954, 3.548519], [1.730935, 4.356716, 12.904457], [3.475141, 5.887986, 11.820674], [5.213849, 7.44097, 11.259497], [5.214716, 5.093322, 10.425096], [3.476466, 6.68709, 9.601908], [3.476873, 4.341256, 8.861344], [5.216662, 5.891482, 8.084547], [3.47822, 7.457426, 7.284646], [3.478809, 5.118683, 6.507849], [5.218415, 6.661819, 5.767285], [5.219365, 4.366617, 4.944097], [5.204089, 1.976491, 14.00694], [6.943994, 3.524766, 14.529342], [5.203814, 5.067471, 15.390601], [5.202605, 2.766764, 16.230009], [6.94169, 4.294978, 16.908952], [3.462082, 1.99427, 17.748361], [5.229288, 2.046204, 0.839851], [6.969192, 3.594479, 1.362253], [6.963947, 1.214253, 2.464736], [5.220233, 2.018969, 4.109696], [5.219741, 7.460923, 3.548519], [3.470135, 8.245686, 12.904457], [5.214341, 1.999016, 11.820674], [6.953049, 3.552001, 11.259497], [6.953916, 1.204352, 10.425096], [5.215666, 2.798121, 9.601908], [5.216073, 8.230225, 8.861344], [6.955862, 2.002513, 8.084547], [5.21742, 3.568457, 7.284646], [5.218009, 1.229714, 6.507849], [6.957615, 2.772849, 5.767285], [6.958565, 0.477648, 4.944097], [6.943289, 5.86546, 14.00694], [1.726394, 7.413736, 14.529342], [6.943014, 8.956441, 15.390601], [6.941805, 6.655733, 16.230009], [1.72409, 8.183947, 16.908952], [5.201282, 5.88324, 17.748361], [6.968488, 5.935173, 0.839851], [1.751592, 7.483448, 1.362253], [1.746347, 5.103223, 2.464736], [6.959433, 5.907939, 4.109696], [6.958941, 3.571954, 3.548519], [5.209335, 4.356716, 12.904457], [6.953541, 5.887986, 11.820674], [1.735449, 7.44097, 11.259497], [1.736316, 5.093322, 10.425096], [6.954866, 6.68709, 9.601908], [6.955273, 4.341256, 8.861344], [1.738262, 5.891482, 8.084547], [6.95662, 7.457426, 7.284646], [6.957209, 5.118683, 6.507849], [1.740015, 6.661819, 5.767285], [1.740965, 4.366617, 4.944097]]}, "relaxed_by_dft_angstrom": {"symbols": ["Ni", "Ni", "Ni", "Ni", "Ni", "Ni", "Ni", "Ni", "Ni", "Ni", "Ni", "Ni", "Ni", "Ni", "Ni", "Ni", "Ni", "Ni", "Ni", "Ni", "Ni", "Ni", "Ni", "Ni", "Ni", "Ni", "Ni", "Ni", "Ni", "Ni", "Ni", "Ni", "Ni", "Ni", "Ni", "Ni", "Ni", "Ni", "Ni", "Ni", "Ni", "Ni", "Ni", "Ni", "Ni", "Ni", "Ni", "Ni", "Ni", "Ni", "Ni", "Ni", "Ni", "Ni", "Ni", "Ni", "Ni", "Ni", "Ni", "Ni", "Ni", "Ni", "Ni", "Ni", "Ni", "Ni", "Ni", "Ni", "Ni", "Ni", "Ni", "Ni", "Ni", "Ni", "Ni", "Ni", "Ni", "Ni", "Ni", "Ni", "Ni", "Ni", "Ni", "Ni", "Ni", "Ni", "Ni", "Ni"], "cell": [[6.9568, 0.0, 0.0], [0.0, 7.777939, 0.0], [-0.028987, 1.490772, 17.769768]], "positions": [[1.725985, 1.972552, 14.000252], [3.465675, 3.532944, 14.53777], [1.725301, 5.07047, 15.395501], [1.724402, 2.764962, 16.223142], [3.463093, 4.296779, 16.915819], [6.940594, 1.991271, 17.74346], [1.750807, 2.038026, 0.831423], [3.490496, 3.598417, 1.368941], [3.485881, 1.221099, 2.466996], [1.742325, 2.009432, 4.12137], [1.741879, 7.462393, 3.549347], [6.948201, 8.238841, 12.902197], [1.735403, 1.997546, 11.819846], [3.474157, 3.561537, 11.247823], [3.475233, 1.210341, 10.416541], [1.736974, 2.797215, 9.600503], [1.737571, 8.229402, 8.856808], [3.477402, 2.004237, 8.085435], [1.739079, 3.566733, 7.283758], [1.739711, 1.230537, 6.512385], [3.479508, 2.773755, 5.76869], [3.480449, 0.471659, 4.952652], [3.465185, 5.861522, 14.000252], [5.204875, 7.421913, 14.53777], [3.464501, 8.95944, 15.395501], [3.463602, 6.653932, 16.223142], [5.202293, 8.185749, 16.915819], [1.722994, 5.880241, 17.74346], [3.490007, 5.926995, 0.831423], [5.229696, 7.487387, 1.368941], [5.225081, 5.110068, 2.466996], [3.481525, 5.898402, 4.12137], [3.481079, 3.573424, 3.549347], [1.730601, 4.349871, 12.902197], [3.474603, 5.886515, 11.819846], [5.213357, 7.450507, 11.247823], [5.214433, 5.09931, 10.416541], [3.476174, 6.686184, 9.600503], [3.476771, 4.340433, 8.856808], [5.216602, 5.893207, 8.085435], [3.478279, 7.455702, 7.283758], [3.478911, 5.119506, 6.512385], [5.218708, 6.662724, 5.76869], [5.219649, 4.360629, 4.952652], [5.204385, 1.972552, 14.000252], [6.944075, 3.532944, 14.53777], [5.203701, 5.07047, 15.395501], [5.202802, 2.764962, 16.223142], [6.941493, 4.296779, 16.915819], [3.462194, 1.991271, 17.74346], [5.229207, 2.038026, 0.831423], [6.968896, 3.598417, 1.368941], [6.964281, 1.221099, 2.466996], [5.220725, 2.009432, 4.12137], [5.220279, 7.462393, 3.549347], [3.469801, 8.238841, 12.902197], [5.213803, 1.997546, 11.819846], [6.952557, 3.561537, 11.247823], [6.953633, 1.210341, 10.416541], [5.215374, 2.797215, 9.600503], [5.215971, 8.229402, 8.856808], [6.955802, 2.004237, 8.085435], [5.217479, 3.566733, 7.283758], [5.218111, 1.230537, 6.512385], [6.957908, 2.773755, 5.76869], [6.958849, 0.471659, 4.952652], [6.943585, 5.861522, 14.000252], [1.726475, 7.421913, 14.53777], [6.942901, 8.95944, 15.395501], [6.942002, 6.653932, 16.223142], [1.723893, 8.185749, 16.915819], [5.201394, 5.880241, 17.74346], [6.968407, 5.926995, 0.831423], [1.751296, 7.487387, 1.368941], [1.746681, 5.110068, 2.466996], [6.959925, 5.898402, 4.12137], [6.959479, 3.573424, 3.549347], [5.209001, 4.349871, 12.902197], [6.953003, 5.886515, 11.819846], [1.734957, 7.450507, 11.247823], [1.736033, 5.09931, 10.416541], [6.954574, 6.686184, 9.600503], [6.955171, 4.340433, 8.856808], [1.738202, 5.893207, 8.085435], [6.956679, 7.455702, 7.283758], [6.957311, 5.119506, 6.512385], [1.740308, 6.662724, 5.76869], [1.741249, 4.360629, 4.952652]]}}, {"cell": "Σ5(210) tilt boundary with one Bi", "site": "in place of one Ni, 0.0 Å from site 3, 12 neighbours at 2.66–2.72 Å and the next at 3.48", "energy_from_the_grain_eV": -1.526, "dft_version": "0.2.0", "k_mesh": [5, 4, 2], "energy_eV": -520940.74282831367, "stress_GPa": [[-0.1046, 0.0001, -0.1354], [0.0001, 1.0331, -0.0596], [-0.1354, -0.0596, -3.6382]], "total_site_moment_bohr_magnetons": 69.07, "start_made_by": "relaxation in the learned potential PET-OMat", "start_angstrom": {"symbols": ["Ni", "Ni", "Ni", "Ni", "Ni", "Ni", "Ni", "Ni", "Ni", "Ni", "Ni", "Ni", "Ni", "Ni", "Ni", "Ni", "Ni", "Ni", "Ni", "Ni", "Ni", "Ni", "Ni", "Ni", "Ni", "Ni", "Ni", "Ni", "Ni", "Ni", "Ni", "Ni", "Ni", "Ni", "Ni", "Ni", "Ni", "Ni", "Ni", "Ni", "Ni", "Ni", "Ni", "Ni", "Ni", "Ni", "Ni", "Ni", "Ni", "Ni", "Ni", "Ni", "Ni", "Ni", "Ni", "Bi", "Ni", "Ni", "Ni", "Ni", "Ni", "Ni", "Ni", "Ni", "Ni", "Ni", "Ni", "Ni", "Ni", "Ni", "Ni", "Ni", "Ni", "Ni", "Ni", "Ni", "Ni", "Ni", "Ni", "Ni", "Ni", "Ni", "Ni", "Ni", "Ni", "Ni", "Ni", "Ni"], "cell": [[6.9568, 0.0, 0.0], [0.0, 7.777939, 0.0], [-0.028987, 1.490772, 17.769768]], "positions": [[1.642899, 2.019116, 14.041409], [3.4658, 3.504691, 14.582032], [1.71897, 5.062741, 15.434884], [1.72075, 2.774608, 16.280929], [3.46377, 4.306154, 16.944417], [6.94109, 2.010826, 17.799277], [1.74779, 2.061695, 0.881387], [3.490367, 3.615291, 1.384064], [3.485129, 1.232433, 2.492226], [1.741329, 2.020983, 4.111276], [1.741773, 7.46832, 3.569634], [6.948804, 8.212019, 12.912137], [1.64489, 2.031664, 11.795183], [3.474402, 3.517569, 11.220183], [3.475991, 1.241119, 10.315172], [1.733512, 2.788772, 9.560622], [1.737442, 8.226458, 8.79803], [3.477437, 2.010837, 8.033062], [1.739745, 3.567489, 7.257695], [1.738912, 1.234041, 6.482409], [3.479208, 2.779376, 5.749616], [3.479696, 0.478608, 4.950284], [3.464809, 5.788853, 14.039787], [5.263962, 7.409992, 14.682541], [3.464194, 9.009848, 15.514403], [3.46416, 6.66092, 16.25663], [5.20235, 8.197134, 16.987754], [1.728703, 5.891584, 17.774763], [3.490363, 5.945848, 0.869498], [5.229051, 7.510767, 1.40728], [5.221074, 5.117923, 2.483182], [3.481131, 5.906887, 4.120842], [3.480026, 3.585409, 3.552943], [1.719855, 4.330518, 12.908884], [3.47411, 5.796371, 11.791684], [5.271157, 7.427745, 11.120519], [5.218921, 5.076797, 10.388843], [3.476103, 6.674908, 9.578703], [3.476575, 4.330686, 8.837171], [5.210591, 5.884057, 8.065233], [3.477928, 7.452685, 7.264245], [3.478625, 5.118336, 6.499023], [5.216994, 6.661101, 5.765555], [5.219446, 4.368783, 4.944685], [5.288555, 2.020475, 14.041539], [6.944792, 3.578898, 14.609972], [5.210584, 5.062187, 15.434096], [5.207558, 2.774544, 16.281332], [6.94179, 4.30213, 16.967208], [3.462721, 2.025583, 17.812168], [5.232531, 2.061675, 0.882159], [6.969228, 3.626623, 1.388631], [6.964714, 1.229832, 2.491018], [5.22077, 2.02106, 4.110657], [5.218023, 7.468961, 3.569789], [3.469957, 8.214785, 12.910201], [5.303767, 2.031757, 11.795452], [6.952654, 3.595043, 11.185966], [6.953536, 1.206916, 10.339734], [5.218577, 2.789061, 9.560705], [5.216129, 8.226221, 8.797941], [6.955636, 2.003598, 8.044682], [5.216329, 3.567605, 7.257757], [5.218372, 1.23392, 6.482123], [6.95753, 2.778831, 5.753379], [6.958443, 0.478134, 4.948312], [6.943747, 5.864881, 14.010604], [1.667522, 7.410304, 14.681739], [6.943043, 8.972755, 15.48637], [6.942393, 6.642227, 16.290046], [1.7244, 8.19696, 16.987661], [5.196622, 5.891176, 17.774739], [6.968384, 5.948002, 0.880075], [1.752351, 7.510689, 1.406936], [1.750213, 5.118596, 2.48357], [6.959149, 5.907531, 4.115671], [6.958495, 3.583811, 3.554632], [5.219743, 4.330472, 12.909064], [6.952761, 5.877656, 11.818376], [1.677636, 7.427241, 11.119982], [1.731579, 5.076335, 10.388915], [6.95433, 6.654058, 9.546415], [6.95523, 4.329931, 8.815002], [1.743587, 5.884089, 8.065276], [6.956381, 7.452757, 7.257185], [6.956955, 5.120948, 6.49448], [1.741193, 6.661111, 5.765567], [1.740485, 4.369018, 4.944637]]}, "relaxed_by_dft_angstrom": {"symbols": ["Ni", "Ni", "Ni", "Ni", "Ni", "Ni", "Ni", "Ni", "Ni", "Ni", "Ni", "Ni", "Ni", "Ni", "Ni", "Ni", "Ni", "Ni", "Ni", "Ni", "Ni", "Ni", "Ni", "Ni", "Ni", "Ni", "Ni", "Ni", "Ni", "Ni", "Ni", "Ni", "Ni", "Ni", "Ni", "Ni", "Ni", "Ni", "Ni", "Ni", "Ni", "Ni", "Ni", "Ni", "Ni", "Ni", "Ni", "Ni", "Ni", "Ni", "Ni", "Ni", "Ni", "Ni", "Ni", "Bi", "Ni", "Ni", "Ni", "Ni", "Ni", "Ni", "Ni", "Ni", "Ni", "Ni", "Ni", "Ni", "Ni", "Ni", "Ni", "Ni", "Ni", "Ni", "Ni", "Ni", "Ni", "Ni", "Ni", "Ni", "Ni", "Ni", "Ni", "Ni", "Ni", "Ni", "Ni", "Ni"], "cell": [[6.9568, 0.0, 0.0], [0.0, 7.777939, 0.0], [-0.028987, 1.490772, 17.769768]], "positions": [[1.638631, 2.021095, 14.041591], [3.465448, 3.505135, 14.585198], [1.720654, 5.064396, 15.435782], [1.722041, 2.776141, 16.282363], [3.463101, 4.305741, 16.947556], [6.940475, 2.012305, 17.798877], [1.749474, 2.060001, 0.882496], [3.490602, 3.612527, 1.386865], [3.48587, 1.229115, 2.489113], [1.742299, 2.02379, 4.109621], [1.741715, 7.470672, 3.568317], [6.948258, 8.219366, 12.911307], [1.641843, 2.03292, 11.796502], [3.474371, 3.517174, 11.217126], [3.475805, 1.239889, 10.320768], [1.735754, 2.789921, 9.560736], [1.738443, 8.228062, 8.79865], [3.477443, 2.009987, 8.034003], [1.739862, 3.568809, 7.25725], [1.739124, 1.234712, 6.482246], [3.479462, 2.780161, 5.750219], [3.480321, 0.481662, 4.947426], [3.465173, 5.790622, 14.04073], [5.269083, 7.40106, 14.689091], [3.463879, 9.008874, 15.508642], [3.463525, 6.660552, 16.26147], [5.201624, 8.198197, 16.98633], [1.727648, 5.891802, 17.777279], [3.489887, 5.94479, 0.873618], [5.229971, 7.507616, 1.406225], [5.220902, 5.116332, 2.484212], [3.481392, 5.91027, 4.117844], [3.480977, 3.588261, 3.555303], [1.714438, 4.332116, 12.91027], [3.474538, 5.795128, 11.792647], [5.2754, 7.417762, 11.114176], [5.21775, 5.076202, 10.38829], [3.476162, 6.674584, 9.576891], [3.476712, 4.331297, 8.833342], [5.211138, 5.885414, 8.064411], [3.478181, 7.454002, 7.262376], [3.478742, 5.119879, 6.49532], [5.217087, 6.663177, 5.763542], [5.221096, 4.371769, 4.94287], [5.292172, 2.021834, 14.041364], [6.943989, 3.570906, 14.612785], [5.20839, 5.064116, 15.435677], [5.204878, 2.776005, 16.282304], [6.941469, 4.304653, 16.964924], [3.462018, 2.021005, 17.810772], [5.230306, 2.059997, 0.882264], [6.968825, 3.620176, 1.390015], [6.964179, 1.230142, 2.488854], [5.22073, 2.023767, 4.109741], [5.219982, 7.47061, 3.568302], [3.469848, 8.219381, 12.910858], [5.306848, 2.032233, 11.796314], [6.952647, 3.586088, 11.1845], [6.953666, 1.206113, 10.338603], [5.216678, 2.790026, 9.560698], [5.215268, 8.227953, 8.798694], [6.955832, 2.005309, 8.046015], [5.216573, 3.568789, 7.257234], [5.218624, 1.234676, 6.482314], [6.957819, 2.779835, 5.753463], [6.958705, 0.48122, 4.947171], [6.943733, 5.860789, 14.012473], [1.661585, 7.401425, 14.688508], [6.942829, 8.973749, 15.48953], [6.942025, 6.645357, 16.291603], [1.724258, 8.198103, 16.986386], [5.196716, 5.891936, 17.777218], [6.968289, 5.945957, 0.882614], [1.750937, 7.507604, 1.406245], [1.750696, 5.116279, 2.484122], [6.959863, 5.910671, 4.112992], [6.959303, 3.585346, 3.555564], [5.225187, 4.332024, 12.909848], [6.952846, 5.872955, 11.817943], [1.673607, 7.417469, 11.113485], [1.732557, 5.075907, 10.38836], [6.954451, 6.657151, 9.546556], [6.955116, 4.332538, 8.816118], [1.743462, 5.885451, 8.064481], [6.956619, 7.454987, 7.256415], [6.957232, 5.121639, 6.493302], [1.741626, 6.663181, 5.763523], [1.739548, 4.371708, 4.942819]]}}, {"cell": "Σ5(210) tilt boundary with one Bi", "site": "in place of one Ni, 0.3 Å from site 2, 12 neighbours at 2.52–3.01 Å and the next at 3.26", "energy_from_the_grain_eV": -1.057, "dft_version": "0.2.0", "k_mesh": [5, 4, 2], "energy_eV": -520940.3154547214, "stress_GPa": [[-0.3025, 0.0047, -0.1315], [0.0047, 0.6282, 0.1931], [-0.1315, 0.1931, -2.9205]], "total_site_moment_bohr_magnetons": 69.11, "start_made_by": "relaxation in the learned potential PET-OMat", "start_angstrom": {"symbols": ["Ni", "Bi", "Ni", "Ni", "Ni", "Ni", "Ni", "Ni", "Ni", "Ni", "Ni", "Ni", "Ni", "Ni", "Ni", "Ni", "Ni", "Ni", "Ni", "Ni", "Ni", "Ni", "Ni", "Ni", "Ni", "Ni", "Ni", "Ni", "Ni", "Ni", "Ni", "Ni", "Ni", "Ni", "Ni", "Ni", "Ni", "Ni", "Ni", "Ni", "Ni", "Ni", "Ni", "Ni", "Ni", "Ni", "Ni", "Ni", "Ni", "Ni", "Ni", "Ni", "Ni", "Ni", "Ni", "Ni", "Ni", "Ni", "Ni", "Ni", "Ni", "Ni", "Ni", "Ni", "Ni", "Ni", "Ni", "Ni", "Ni", "Ni", "Ni", "Ni", "Ni", "Ni", "Ni", "Ni", "Ni", "Ni", "Ni", "Ni", "Ni", "Ni", "Ni", "Ni", "Ni", "Ni", "Ni", "Ni"], "cell": [[6.9568, 0.0, 0.0], [0.0, 7.777939, 0.0], [-0.028987, 1.490772, 17.769768]], "positions": [[1.537676, 1.851823, 14.002023], [3.468612, 3.467792, 14.188561], [1.709986, 5.091114, 15.455946], [1.69886, 2.718253, 16.272948], [3.462707, 4.260599, 16.964249], [6.940362, 1.964946, 17.819304], [1.754738, 2.013198, 0.860658], [3.490092, 3.563728, 1.409393], [3.485333, 1.218144, 2.490767], [1.743853, 2.033293, 4.126654], [1.740745, 7.487986, 3.572327], [6.948371, 8.149616, 12.857586], [1.720146, 2.020624, 11.807567], [3.47516, 3.585501, 11.199403], [3.475777, 1.238586, 10.408284], [1.744249, 2.815105, 9.579087], [1.741572, 8.251139, 8.845479], [3.477682, 2.023543, 8.075778], [1.740668, 3.588176, 7.274955], [1.73948, 1.252861, 6.510498], [3.479605, 2.793846, 5.773376], [3.480371, 0.494882, 4.962645], [3.462279, 6.02612, 14.005353], [5.248724, 7.395793, 14.606408], [3.46375, 8.866969, 15.408134], [3.462785, 6.60614, 16.288647], [5.181775, 8.142416, 16.977915], [1.724365, 5.849105, 17.798918], [3.489295, 5.898461, 0.892253], [5.219479, 7.467532, 1.404344], [5.228135, 5.104061, 2.498714], [3.481376, 5.924019, 4.121896], [3.480581, 3.600187, 3.575278], [1.539821, 4.416533, 12.798262], [3.475846, 5.885513, 11.814112], [5.187536, 7.472057, 11.222792], [5.215405, 5.129952, 10.376289], [3.476263, 6.706757, 9.587296], [3.477054, 4.366439, 8.829866], [5.215331, 5.918183, 8.067894], [3.4783, 7.477912, 7.28053], [3.478918, 5.144097, 6.503054], [5.21892, 6.685674, 5.770733], [5.22029, 4.385002, 4.961381], [5.393153, 1.847578, 14.00181], [6.942348, 3.548152, 14.623985], [5.217231, 5.092699, 15.455572], [5.22782, 2.717641, 16.272822], [6.940687, 4.269349, 16.969433], [3.461966, 1.959755, 17.762059], [5.224332, 2.013024, 0.860487], [6.968263, 3.571553, 1.406731], [6.963618, 1.222172, 2.496633], [5.218787, 2.033305, 4.126716], [5.220261, 7.487966, 3.572294], [3.471174, 8.259511, 12.897527], [5.230111, 2.020377, 11.806577], [6.953547, 3.57244, 11.132396], [6.954607, 1.212139, 10.397924], [5.208976, 2.815073, 9.578592], [5.212811, 8.25098, 8.84534], [6.956085, 2.024168, 8.081286], [5.216292, 3.588453, 7.274963], [5.218436, 1.252708, 6.510671], [6.957659, 2.793446, 5.776634], [6.958714, 0.497077, 4.960677], [6.943492, 5.863973, 14.010324], [1.680041, 7.397938, 14.607137], [6.942506, 8.906499, 15.545536], [6.941852, 6.621269, 16.286681], [1.743529, 8.142711, 16.97837], [5.19946, 5.849358, 17.798811], [6.967953, 5.905916, 0.880951], [1.760432, 7.467686, 1.404487], [1.742422, 5.103858, 2.498872], [6.959644, 5.923367, 4.122673], [6.95904, 3.595047, 3.576469], [5.401048, 4.415037, 12.793648], [6.952641, 5.953307, 11.777434], [1.762084, 7.471947, 11.224227], [1.736734, 5.129812, 10.377821], [6.955235, 6.709487, 9.571572], [6.955866, 4.365898, 8.819073], [1.740123, 5.918041, 8.068111], [6.956959, 7.480769, 7.276401], [6.957538, 5.144619, 6.502428], [1.739961, 6.685676, 5.770713], [1.74053, 4.384885, 4.961419]]}, "relaxed_by_dft_angstrom": {"symbols": ["Ni", "Bi", "Ni", "Ni", "Ni", "Ni", "Ni", "Ni", "Ni", "Ni", "Ni", "Ni", "Ni", "Ni", "Ni", "Ni", "Ni", "Ni", "Ni", "Ni", "Ni", "Ni", "Ni", "Ni", "Ni", "Ni", "Ni", "Ni", "Ni", "Ni", "Ni", "Ni", "Ni", "Ni", "Ni", "Ni", "Ni", "Ni", "Ni", "Ni", "Ni", "Ni", "Ni", "Ni", "Ni", "Ni", "Ni", "Ni", "Ni", "Ni", "Ni", "Ni", "Ni", "Ni", "Ni", "Ni", "Ni", "Ni", "Ni", "Ni", "Ni", "Ni", "Ni", "Ni", "Ni", "Ni", "Ni", "Ni", "Ni", "Ni", "Ni", "Ni", "Ni", "Ni", "Ni", "Ni", "Ni", "Ni", "Ni", "Ni", "Ni", "Ni", "Ni", "Ni", "Ni", "Ni", "Ni", "Ni"], "cell": [[6.9568, 0.0, 0.0], [0.0, 7.777939, 0.0], [-0.028987, 1.490772, 17.769768]], "positions": [[1.5415, 1.848854, 14.003512], [3.467804, 3.46609, 14.20347], [1.703865, 5.094035, 15.458809], [1.693439, 2.716645, 16.280106], [3.462459, 4.261974, 16.963583], [6.940064, 1.9639, 17.817304], [1.752959, 2.016288, 0.865209], [3.490125, 3.566798, 1.408007], [3.485606, 1.217331, 2.489831], [1.742931, 2.031644, 4.125919], [1.74138, 7.486043, 3.570774], [6.947945, 8.153631, 12.86304], [1.721755, 2.018939, 11.809927], [3.474893, 3.58302, 11.194817], [3.475262, 1.240029, 10.407051], [1.742793, 2.816998, 9.58142], [1.740521, 8.252361, 8.84621], [3.477478, 2.023441, 8.076162], [1.740018, 3.588534, 7.276854], [1.739935, 1.252766, 6.509759], [3.479515, 2.794787, 5.774402], [3.480449, 0.494988, 4.960178], [3.463508, 6.039458, 14.000987], [5.253978, 7.391833, 14.600178], [3.464045, 8.860644, 15.415001], [3.462928, 6.603442, 16.288575], [5.183528, 8.141219, 16.974003], [1.721844, 5.851099, 17.800746], [3.489567, 5.90211, 0.889995], [5.218661, 7.46593, 1.402139], [5.226433, 5.101221, 2.497704], [3.481499, 5.921193, 4.120469], [3.481078, 3.593481, 3.574184], [1.548049, 4.425809, 12.78535], [3.475238, 5.894769, 11.812476], [5.188834, 7.47012, 11.224684], [5.215598, 5.12962, 10.379712], [3.476207, 6.706346, 9.584482], [3.47686, 4.367241, 8.832563], [5.21594, 5.918066, 8.068418], [3.478395, 7.478373, 7.278885], [3.479022, 5.143767, 6.50346], [5.219161, 6.685769, 5.769241], [5.219369, 4.384472, 4.960617], [5.390158, 1.846809, 14.002977], [6.943511, 3.53996, 14.613026], [5.223856, 5.094574, 15.458406], [5.232656, 2.71644, 16.279704], [6.940771, 4.272409, 16.968374], [3.461787, 1.965947, 17.764782], [5.226112, 2.016265, 0.865064], [6.968492, 3.570524, 1.406042], [6.963676, 1.215486, 2.496255], [5.220022, 2.031662, 4.125985], [5.220741, 7.485989, 3.570753], [3.471522, 8.261082, 12.890069], [5.228298, 2.018688, 11.808881], [6.953269, 3.572218, 11.147874], [6.954193, 1.214783, 10.401154], [5.209988, 2.816946, 9.580968], [5.213415, 8.252439, 8.846092], [6.955984, 2.02421, 8.08162], [5.216746, 3.588562, 7.276781], [5.218044, 1.252801, 6.509764], [6.957944, 2.793851, 5.775944], [6.958852, 0.496849, 4.959579], [6.943561, 5.852318, 14.011282], [1.675561, 7.39256, 14.60084], [6.942773, 8.906909, 15.539002], [6.941493, 6.625924, 16.284136], [1.741889, 8.141155, 16.974297], [5.201546, 5.851213, 17.800651], [6.967904, 5.906569, 0.882256], [1.761601, 7.465906, 1.402251], [1.744552, 5.101318, 2.497763], [6.959931, 5.921522, 4.121511], [6.959482, 3.594099, 3.575842], [5.393154, 4.422541, 12.782024], [6.952055, 5.95375, 11.777544], [1.759647, 7.469898, 11.225767], [1.735286, 5.129793, 10.380779], [6.954876, 6.713066, 9.572733], [6.955532, 4.365186, 8.82458], [1.739205, 5.917975, 8.068605], [6.956809, 7.480984, 7.276123], [6.957395, 5.143887, 6.503546], [1.739962, 6.685733, 5.769342], [1.74155, 4.38446, 4.960666]]}}, {"cell": "Σ5(210) tilt boundary with one Bi", "site": "in place of one Ni, 0.2 Å from site 1, with like sites only 2.18 Å apart, 10 neighbours at 2.34–2.77 Å and the next at 3.38", "energy_from_the_grain_eV": -0.884, "dft_version": "0.2.0", "k_mesh": [5, 4, 2], "energy_eV": -520940.0950299995, "stress_GPa": [[-0.4579, 0.0058, -0.1199], [0.0058, 0.5158, 0.1393], [-0.1199, 0.1393, -3.719]], "total_site_moment_bohr_magnetons": 68.95, "start_made_by": "relaxation in the learned potential PET-OMat", "start_angstrom": {"symbols": ["Ni", "Ni", "Ni", "Ni", "Ni", "Ni", "Ni", "Ni", "Ni", "Ni", "Ni", "Ni", "Ni", "Ni", "Ni", "Ni", "Ni", "Ni", "Ni", "Ni", "Ni", "Ni", "Ni", "Ni", "Ni", "Ni", "Ni", "Ni", "Ni", "Ni", "Ni", "Ni", "Ni", "Ni", "Ni", "Ni", "Ni", "Ni", "Ni", "Ni", "Ni", "Ni", "Ni", "Ni", "Ni", "Ni", "Ni", "Ni", "Ni", "Ni", "Ni", "Ni", "Ni", "Ni", "Ni", "Ni", "Ni", "Ni", "Ni", "Ni", "Ni", "Ni", "Ni", "Ni", "Ni", "Ni", "Ni", "Ni", "Ni", "Ni", "Ni", "Ni", "Ni", "Ni", "Ni", "Ni", "Ni", "Ni", "Bi", "Ni", "Ni", "Ni", "Ni", "Ni", "Ni", "Ni", "Ni", "Ni"], "cell": [[6.9568, 0.0, 0.0], [0.0, 7.777939, 0.0], [-0.028987, 1.490772, 17.769768]], "positions": [[1.776929, 1.905575, 14.028694], [3.465174, 3.469214, 14.637542], [1.791619, 4.995679, 15.490895], [1.725379, 2.691343, 16.257508], [3.462044, 4.219033, 17.001751], [6.94009, 1.940388, 17.767799], [1.743316, 1.990454, 0.852538], [3.489508, 3.547427, 1.412033], [3.484901, 1.212488, 2.471591], [1.743385, 2.049977, 4.093416], [1.743031, 7.501645, 3.553227], [6.946628, 8.514893, 12.910417], [1.787606, 2.063084, 11.82289], [3.474485, 3.619025, 11.194551], [3.476408, 1.323867, 10.327331], [1.726051, 2.833061, 9.57145], [1.742177, 8.280435, 8.795114], [3.478268, 2.050158, 8.035449], [1.732969, 3.605839, 7.259043], [1.739244, 1.274405, 6.4737], [3.479933, 2.811947, 5.753618], [3.48061, 0.51402, 4.936139], [3.464168, 5.824424, 14.027897], [5.229839, 7.355199, 14.579104], [3.46383, 8.873752, 15.438531], [3.462626, 6.596158, 16.266871], [5.199177, 8.129814, 16.952595], [1.733062, 5.835126, 17.797436], [3.489212, 5.884406, 0.866163], [5.228431, 7.444567, 1.387798], [5.220697, 5.101481, 2.486983], [3.481724, 5.939136, 4.104686], [3.480988, 3.619707, 3.571022], [1.829448, 4.248245, 12.980065], [3.475473, 5.920649, 11.828722], [5.093622, 7.576913, 11.148088], [5.173428, 5.125415, 10.352098], [3.477605, 6.724613, 9.549163], [3.477794, 4.36427, 8.791946], [5.213578, 5.932797, 8.045291], [3.478935, 7.497481, 7.247748], [3.47951, 5.158103, 6.479626], [5.218414, 6.699674, 5.74804], [5.225431, 4.399154, 4.945023], [5.153193, 1.905351, 14.028466], [6.943558, 3.386455, 14.563818], [5.134426, 4.995703, 15.492325], [5.200886, 2.691169, 16.257769], [6.94078, 4.243732, 16.922746], [3.461856, 1.929426, 17.772798], [5.235111, 1.990384, 0.85303], [6.968347, 3.54768, 1.380861], [6.964111, 1.210726, 2.47401], [5.219814, 2.049946, 4.093209], [5.218858, 7.502173, 3.553405], [3.468952, 8.204108, 12.938421], [5.161374, 2.065535, 11.823102], [6.953135, 3.535827, 11.222599], [6.954224, 1.251445, 10.395589], [5.227516, 2.833202, 9.571229], [5.213213, 8.280009, 8.795781], [6.956382, 2.041168, 8.056086], [5.224668, 3.605992, 7.259035], [5.219732, 1.274219, 6.473743], [6.958237, 2.812449, 5.751012], [6.959259, 0.513764, 4.932867], [6.940568, 5.664202, 14.284892], [1.698603, 7.355049, 14.57905], [6.942297, 8.889542, 15.424531], [6.940975, 6.620071, 16.3418], [1.725753, 8.129762, 16.952422], [5.190189, 5.835081, 17.797936], [6.96751, 5.889496, 0.893687], [1.751032, 7.444733, 1.387499], [1.749831, 5.101379, 2.487115], [6.959948, 5.937152, 4.10011], [6.959257, 3.611854, 3.5505], [5.11, 4.251041, 12.982618], [6.954618, 6.049167, 11.980624], [1.856892, 7.575988, 11.144432], [1.779425, 5.125665, 10.350749], [6.955502, 6.748446, 9.510516], [6.955973, 4.379864, 8.827376], [1.742835, 5.932766, 8.045077], [6.957321, 7.502941, 7.234547], [6.957818, 5.161798, 6.489958], [1.741497, 6.699647, 5.74801], [1.736013, 4.399195, 4.944945]]}, "relaxed_by_dft_angstrom": {"symbols": ["Ni", "Ni", "Ni", "Ni", "Ni", "Ni", "Ni", "Ni", "Ni", "Ni", "Ni", "Ni", "Ni", "Ni", "Ni", "Ni", "Ni", "Ni", "Ni", "Ni", "Ni", "Ni", "Ni", "Ni", "Ni", "Ni", "Ni", "Ni", "Ni", "Ni", "Ni", "Ni", "Ni", "Ni", "Ni", "Ni", "Ni", "Ni", "Ni", "Ni", "Ni", "Ni", "Ni", "Ni", "Ni", "Ni", "Ni", "Ni", "Ni", "Ni", "Ni", "Ni", "Ni", "Ni", "Ni", "Ni", "Ni", "Ni", "Ni", "Ni", "Ni", "Ni", "Ni", "Ni", "Ni", "Ni", "Ni", "Ni", "Ni", "Ni", "Ni", "Ni", "Ni", "Ni", "Ni", "Ni", "Ni", "Ni", "Bi", "Ni", "Ni", "Ni", "Ni", "Ni", "Ni", "Ni", "Ni", "Ni"], "cell": [[6.9568, 0.0, 0.0], [0.0, 7.777939, 0.0], [-0.028987, 1.490772, 17.769768]], "positions": [[1.762467, 1.918084, 14.033271], [3.465301, 3.475294, 14.630162], [1.782973, 5.002104, 15.486516], [1.7233, 2.701713, 16.264847], [3.461734, 4.226502, 16.99484], [6.939917, 1.944506, 17.773888], [1.744377, 1.996719, 0.859457], [3.489777, 3.550009, 1.408937], [3.485499, 1.212539, 2.472313], [1.744238, 2.052267, 4.091141], [1.742293, 7.505473, 3.553871], [6.946758, 8.480496, 12.923627], [1.7712, 2.043301, 11.822608], [3.474409, 3.594342, 11.209921], [3.476425, 1.3094, 10.34255], [1.731007, 2.824465, 9.570345], [1.744552, 8.277795, 8.795251], [3.478091, 2.047328, 8.039888], [1.734524, 3.606701, 7.259848], [1.739026, 1.276272, 6.473343], [3.479852, 2.814125, 5.753191], [3.480792, 0.517269, 4.934878], [3.464624, 5.826661, 14.024945], [5.213308, 7.363799, 14.592438], [3.463493, 8.89277, 15.440032], [3.462296, 6.601058, 16.264324], [5.19811, 8.136291, 16.954816], [1.731609, 5.838559, 17.79813], [3.489199, 5.88858, 0.863628], [5.226802, 7.445916, 1.389751], [5.220815, 5.100457, 2.484731], [3.481675, 5.941817, 4.101301], [3.481387, 3.62107, 3.568673], [1.837126, 4.23662, 12.97756], [3.475256, 5.904083, 11.821573], [5.093399, 7.55703, 11.146448], [5.164586, 5.112195, 10.33995], [3.477489, 6.724341, 9.545986], [3.477712, 4.361597, 8.790455], [5.211385, 5.932962, 8.038862], [3.478943, 7.499455, 7.244889], [3.479402, 5.161182, 6.47769], [5.218588, 6.703091, 5.745729], [5.224117, 4.402648, 4.943596], [5.167165, 1.917325, 14.032944], [6.94299, 3.407317, 14.594166], [5.143127, 5.00244, 15.488835], [5.202284, 2.701551, 16.264861], [6.940794, 4.248256, 16.938392], [3.461425, 1.937996, 17.775921], [5.23409, 1.996807, 0.859147], [6.968313, 3.553099, 1.387876], [6.96371, 1.211835, 2.474765], [5.219264, 2.052242, 4.09136], [5.220443, 7.505366, 3.553978], [3.468984, 8.211009, 12.939189], [5.178491, 2.045716, 11.822519], [6.953756, 3.511241, 11.201372], [6.953992, 1.23685, 10.389348], [5.222663, 2.824938, 9.570252], [5.210657, 8.277614, 8.796078], [6.956362, 2.039498, 8.054423], [5.223088, 3.606725, 7.259651], [5.219803, 1.276207, 6.473642], [6.958291, 2.816145, 5.751551], [6.959165, 0.518249, 4.931822], [6.940176, 5.703527, 14.279213], [1.714801, 7.363349, 14.591805], [6.942156, 8.894949, 15.42774], [6.940696, 6.625512, 16.344334], [1.726146, 8.136183, 16.954675], [5.190921, 5.838872, 17.798714], [6.967514, 5.896699, 0.893965], [1.752992, 7.445741, 1.389696], [1.749862, 5.100192, 2.484533], [6.960195, 5.939098, 4.096285], [6.959754, 3.61413, 3.554759], [5.102309, 4.239561, 12.980232], [6.956088, 6.018153, 11.957552], [1.857697, 7.556812, 11.142563], [1.788287, 5.112145, 10.3381], [6.9555, 6.744491, 9.500555], [6.955798, 4.377547, 8.824837], [1.744967, 5.93312, 8.038479], [6.957261, 7.504075, 7.234919], [6.957804, 5.16317, 6.487451], [1.741237, 6.703137, 5.745573], [1.737387, 4.402568, 4.943617]]}}, {"cell": "clean Σ9(221) tilt boundary", "dft_version": "0.2.0", "k_mesh": [5, 5, 2], "energy_eV": -561138.5082560682, "stress_GPa": [[1.4584, -0.0, 0.0], [-0.0, -0.1694, -0.0], [0.0, -0.0, -0.5328]], "total_site_moment_bohr_magnetons": 76.3, "start_made_by": "relaxation in the learned potential PET-OMat", "start_angstrom": {"symbols": ["Ni", "Ni", "Ni", "Ni", "Ni", "Ni", "Ni", "Ni", "Ni", "Ni", "Ni", "Ni", "Ni", "Ni", "Ni", "Ni", "Ni", "Ni", "Ni", "Ni", "Ni", "Ni", "Ni", "Ni", "Ni", "Ni", "Ni", "Ni", "Ni", "Ni", "Ni", "Ni", "Ni", "Ni", "Ni", "Ni", "Ni", "Ni", "Ni", "Ni", "Ni", "Ni", "Ni", "Ni", "Ni", "Ni", "Ni", "Ni", "Ni", "Ni", "Ni", "Ni", "Ni", "Ni", "Ni", "Ni", "Ni", "Ni", "Ni", "Ni", "Ni", "Ni", "Ni", "Ni", "Ni", "Ni", "Ni", "Ni", "Ni", "Ni", "Ni", "Ni", "Ni", "Ni", "Ni", "Ni", "Ni", "Ni", "Ni", "Ni", "Ni", "Ni", "Ni", "Ni", "Ni", "Ni", "Ni", "Ni", "Ni", "Ni", "Ni", "Ni", "Ni", "Ni", "Ni", "Ni"], "cell": [[7.378801, -0.0, -0.0], [0.0, 7.378801, -0.0], [0.0, 0.0, 19.057389]], "positions": [[3.07473, 4.954453, 14.376013], [4.304531, 1.265053, 15.427289], [3.07473, 3.251976, 15.909833], [4.304531, 5.379614, 16.408877], [3.07473, 7.372618, 17.054974], [4.304531, 2.057032, 17.678856], [3.07473, 4.133414, 18.191449], [4.304531, 6.157367, 18.790021], [0.61513, 0.814702, 0.331964], [1.84493, 2.904012, 0.885254], [0.61513, 4.940148, 1.484586], [1.84493, 6.964101, 2.083158], [0.61513, 1.661682, 2.595752], [1.84493, 3.724896, 3.219634], [0.61513, 5.717901, 3.86573], [1.84493, 0.466738, 4.364774], [1.84493, 6.941376, 13.893469], [3.07473, 1.690213, 13.394425], [1.84493, 3.683218, 12.748328], [3.07473, 5.746432, 12.124446], [1.84493, 0.444014, 11.611853], [3.07473, 2.467966, 11.013281], [1.84493, 4.504102, 10.413949], [3.07473, 6.593412, 9.860659], [1.84493, 1.250748, 9.261327], [3.07473, 3.2747, 8.662755], [1.84493, 5.351082, 8.150161], [3.07473, 0.035496, 7.526279], [1.84493, 2.0285, 6.880183], [3.07473, 4.156139, 6.381139], [1.84493, 6.143061, 5.898594], [3.07473, 2.453661, 4.847318], [5.534331, 4.954453, 14.376013], [6.764131, 1.265053, 15.427289], [5.534331, 3.251976, 15.909833], [6.764131, 5.379614, 16.408877], [5.534331, 7.372618, 17.054974], [6.764131, 2.057032, 17.678856], [5.534331, 4.133414, 18.191449], [6.764131, 6.157367, 18.790021], [3.07473, 0.814702, 0.331964], [4.304531, 2.904012, 0.885254], [3.07473, 4.940148, 1.484586], [4.304531, 6.964101, 2.083158], [3.07473, 1.661682, 2.595752], [4.304531, 3.724896, 3.219634], [3.07473, 5.717901, 3.86573], [4.304531, 0.466738, 4.364774], [4.304531, 6.941376, 13.893469], [5.534331, 1.690213, 13.394425], [4.304531, 3.683218, 12.748328], [5.534331, 5.746432, 12.124446], [4.304531, 0.444014, 11.611853], [5.534331, 2.467966, 11.013281], [4.304531, 4.504102, 10.413949], [5.534331, 6.593412, 9.860659], [4.304531, 1.250748, 9.261327], [5.534331, 3.2747, 8.662755], [4.304531, 5.351082, 8.150161], [5.534331, 0.035496, 7.526279], [4.304531, 2.0285, 6.880183], [5.534331, 4.156139, 6.381139], [4.304531, 6.143061, 5.898594], [5.534331, 2.453661, 4.847318], [0.61513, 4.954453, 14.376013], [1.84493, 1.265053, 15.427289], [0.61513, 3.251976, 15.909833], [1.84493, 5.379614, 16.408877], [0.61513, 7.372618, 17.054974], [1.84493, 2.057032, 17.678856], [0.61513, 4.133414, 18.191449], [1.84493, 6.157367, 18.790021], [5.534331, 0.814702, 0.331964], [6.764131, 2.904012, 0.885254], [5.534331, 4.940148, 1.484586], [6.764131, 6.964101, 2.083158], [5.534331, 1.661682, 2.595752], [6.764131, 3.724896, 3.219634], [5.534331, 5.717901, 3.86573], [6.764131, 0.466738, 4.364774], [6.764131, 6.941376, 13.893469], [0.61513, 1.690213, 13.394425], [6.764131, 3.683218, 12.748328], [0.61513, 5.746432, 12.124446], [6.764131, 0.444014, 11.611853], [0.61513, 2.467966, 11.013281], [6.764131, 4.504102, 10.413949], [0.61513, 6.593412, 9.860659], [6.764131, 1.250748, 9.261327], [0.61513, 3.2747, 8.662755], [6.764131, 5.351082, 8.150161], [0.61513, 0.035496, 7.526279], [6.764131, 2.0285, 6.880183], [0.61513, 4.156139, 6.381139], [6.764131, 6.143061, 5.898594], [0.61513, 2.453661, 4.847318]]}, "relaxed_by_dft_angstrom": {"symbols": ["Ni", "Ni", "Ni", "Ni", "Ni", "Ni", "Ni", "Ni", "Ni", "Ni", "Ni", "Ni", "Ni", "Ni", "Ni", "Ni", "Ni", "Ni", "Ni", "Ni", "Ni", "Ni", "Ni", "Ni", "Ni", "Ni", "Ni", "Ni", "Ni", "Ni", "Ni", "Ni", "Ni", "Ni", "Ni", "Ni", "Ni", "Ni", "Ni", "Ni", "Ni", "Ni", "Ni", "Ni", "Ni", "Ni", "Ni", "Ni", "Ni", "Ni", "Ni", "Ni", "Ni", "Ni", "Ni", "Ni", "Ni", "Ni", "Ni", "Ni", "Ni", "Ni", "Ni", "Ni", "Ni", "Ni", "Ni", "Ni", "Ni", "Ni", "Ni", "Ni", "Ni", "Ni", "Ni", "Ni", "Ni", "Ni", "Ni", "Ni", "Ni", "Ni", "Ni", "Ni", "Ni", "Ni", "Ni", "Ni", "Ni", "Ni", "Ni", "Ni", "Ni", "Ni", "Ni", "Ni"], "cell": [[7.378801, 0.0, 0.0], [0.0, 7.378801, 0.0], [0.0, 0.0, 19.057389]], "positions": [[3.07473, 4.957067, 14.374823], [4.304531, 1.267666, 15.428479], [3.07473, 3.258985, 15.918489], [4.304531, 5.375549, 16.419784], [3.07473, 7.376169, 17.06123], [4.304531, 2.056796, 17.678115], [3.07473, 4.130511, 18.196071], [4.304531, 6.160526, 18.795124], [0.61513, 0.817953, 0.330651], [1.84493, 2.90076, 0.886568], [0.61513, 4.936989, 1.479484], [1.84493, 6.967003, 2.078536], [0.61513, 1.661918, 2.596492], [1.84493, 3.721346, 3.213377], [0.61513, 5.721965, 3.854824], [1.84493, 0.459728, 4.356119], [1.84493, 6.948386, 13.884813], [3.07473, 1.686149, 13.383518], [1.84493, 3.686769, 12.742072], [3.07473, 5.746197, 12.125187], [1.84493, 0.441111, 11.607231], [3.07473, 2.471125, 11.008178], [1.84493, 4.507354, 10.415262], [3.07473, 6.590161, 9.859345], [1.84493, 1.247589, 9.266429], [3.07473, 3.277603, 8.667377], [1.84493, 5.351318, 8.149421], [3.07473, 0.031945, 7.532536], [1.84493, 2.032565, 6.891089], [3.07473, 4.149129, 6.389794], [1.84493, 6.140448, 5.899784], [3.07473, 2.451047, 4.846129], [5.534331, 4.957067, 14.374823], [6.764131, 1.267666, 15.428479], [5.534331, 3.258985, 15.918489], [6.764131, 5.375549, 16.419784], [5.534331, 7.376169, 17.06123], [6.764131, 2.056796, 17.678115], [5.534331, 4.130511, 18.196071], [6.764131, 6.160526, 18.795124], [3.07473, 0.817953, 0.330651], [4.304531, 2.90076, 0.886568], [3.07473, 4.936989, 1.479484], [4.304531, 6.967003, 2.078536], [3.07473, 1.661918, 2.596492], [4.304531, 3.721346, 3.213377], [3.07473, 5.721965, 3.854824], [4.304531, 0.459728, 4.356119], [4.304531, 6.948386, 13.884813], [5.534331, 1.686149, 13.383518], [4.304531, 3.686769, 12.742072], [5.534331, 5.746197, 12.125187], [4.304531, 0.441111, 11.607231], [5.534331, 2.471125, 11.008178], [4.304531, 4.507354, 10.415262], [5.534331, 6.590161, 9.859345], [4.304531, 1.247589, 9.266429], [5.534331, 3.277603, 8.667377], [4.304531, 5.351318, 8.149421], [5.534331, 0.031945, 7.532536], [4.304531, 2.032565, 6.891089], [5.534331, 4.149129, 6.389794], [4.304531, 6.140448, 5.899784], [5.534331, 2.451047, 4.846129], [0.61513, 4.957067, 14.374823], [1.84493, 1.267666, 15.428479], [0.61513, 3.258985, 15.918489], [1.84493, 5.375549, 16.419784], [0.61513, 7.376169, 17.06123], [1.84493, 2.056796, 17.678115], [0.61513, 4.130511, 18.196071], [1.84493, 6.160526, 18.795124], [5.534331, 0.817953, 0.330651], [6.764131, 2.90076, 0.886568], [5.534331, 4.936989, 1.479484], [6.764131, 6.967003, 2.078536], [5.534331, 1.661918, 2.596492], [6.764131, 3.721346, 3.213377], [5.534331, 5.721965, 3.854824], [6.764131, 0.459728, 4.356119], [6.764131, 6.948386, 13.884813], [0.61513, 1.686149, 13.383518], [6.764131, 3.686769, 12.742072], [0.61513, 5.746197, 12.125187], [6.764131, 0.441111, 11.607231], [0.61513, 2.471125, 11.008178], [6.764131, 4.507354, 10.415262], [0.61513, 6.590161, 9.859345], [6.764131, 1.247589, 9.266429], [0.61513, 3.277603, 8.667377], [6.764131, 5.351318, 8.149421], [0.61513, 0.031945, 7.532536], [6.764131, 2.032565, 6.891089], [0.61513, 4.149129, 6.389794], [6.764131, 6.140448, 5.899784], [0.61513, 2.451047, 4.846129]]}}, {"cell": "Σ9(221) tilt boundary with one Bi", "site": "in place of one Ni, 0.3 Å from site 2, with like sites only 2.46 Å apart, 11 neighbours at 2.41–2.80 Å and the next at 3.21", "energy_from_the_grain_eV": -0.902, "dft_version": "0.2.0", "k_mesh": [5, 5, 2], "energy_eV": -567703.1772424843, "stress_GPa": [[-0.7115, -0.0, -0.0], [-0.0, -2.426, 0.2351], [-0.0, 0.2351, -3.2058]], "total_site_moment_bohr_magnetons": 73.9, "start_made_by": "relaxation in the learned potential PET-OMat", "start_angstrom": {"symbols": ["Ni", "Ni", "Ni", "Ni", "Ni", "Ni", "Ni", "Ni", "Ni", "Ni", "Ni", "Ni", "Ni", "Ni", "Ni", "Ni", "Ni", "Ni", "Ni", "Ni", "Ni", "Ni", "Ni", "Ni", "Ni", "Ni", "Ni", "Ni", "Ni", "Ni", "Ni", "Ni", "Ni", "Ni", "Ni", "Ni", "Ni", "Ni", "Ni", "Ni", "Ni", "Ni", "Ni", "Ni", "Ni", "Ni", "Ni", "Ni", "Ni", "Ni", "Ni", "Ni", "Ni", "Ni", "Ni", "Ni", "Ni", "Ni", "Ni", "Ni", "Ni", "Ni", "Ni", "Ni", "Ni", "Ni", "Bi", "Ni", "Ni", "Ni", "Ni", "Ni", "Ni", "Ni", "Ni", "Ni", "Ni", "Ni", "Ni", "Ni", "Ni", "Ni", "Ni", "Ni", "Ni", "Ni", "Ni", "Ni", "Ni", "Ni", "Ni", "Ni", "Ni", "Ni", "Ni", "Ni"], "cell": [[7.378801, 0.0, 0.0], [0.0, 7.378801, 0.0], [0.0, 0.0, 19.057389]], "positions": [[3.080224, 5.007217, 14.38052], [4.305475, 1.181011, 15.48776], [3.142247, 3.227265, 15.922769], [4.305475, 5.364674, 16.454059], [3.104188, 7.351446, 17.18988], [4.305475, 2.039293, 17.728976], [3.074002, 4.114702, 18.217887], [4.305475, 6.116439, 18.872969], [0.616074, 0.807893, 0.383962], [1.844784, 2.894227, 0.917404], [0.616074, 4.92029, 1.536748], [1.845019, 6.952891, 2.123761], [0.616074, 1.656737, 2.623883], [1.846187, 3.706107, 3.252871], [0.616074, 5.704659, 3.88668], [1.845806, 0.456353, 4.373876], [1.883913, 6.998241, 13.694271], [3.082531, 1.743441, 13.41618], [1.841678, 3.739486, 12.726297], [3.087241, 5.757019, 12.076767], [1.854551, 0.489071, 11.526606], [3.075697, 2.513715, 11.008735], [1.848863, 4.532616, 10.378782], [3.080666, 6.617082, 9.830319], [1.847498, 1.286642, 9.24171], [3.076986, 3.304059, 8.652883], [1.847908, 5.371522, 8.128443], [3.077199, 0.059966, 7.523159], [1.846605, 2.060649, 6.8963], [3.076744, 4.164277, 6.369708], [1.847541, 6.154323, 5.908196], [3.077547, 2.433746, 4.869311], [5.530725, 5.007217, 14.38052], [6.689605, 0.989196, 15.45937], [5.468702, 3.227265, 15.922769], [6.735875, 5.442043, 16.45202], [5.506761, 7.351446, 17.18988], [6.742719, 2.019804, 17.733098], [5.536947, 4.114702, 18.217887], [6.763819, 6.132207, 18.866332], [3.081069, 0.798626, 0.400028], [4.305475, 2.893976, 0.920175], [3.072743, 4.913662, 1.528336], [4.305475, 6.94854, 2.126299], [3.075765, 1.657839, 2.628769], [4.305475, 3.708269, 3.251677], [3.076073, 5.704944, 3.886854], [4.305475, 0.454182, 4.375899], [4.305475, 6.985263, 13.836518], [5.528418, 1.743441, 13.41618], [4.305475, 3.727167, 12.743544], [5.523708, 5.757019, 12.076767], [4.305475, 0.481393, 11.597661], [5.535252, 2.513715, 11.008735], [4.305475, 4.525686, 10.388927], [5.530283, 6.617082, 9.830319], [4.305475, 1.281866, 9.2684], [5.533963, 3.304059, 8.652883], [4.305475, 5.369165, 8.135352], [5.533751, 0.059966, 7.523159], [4.305475, 2.056915, 6.904564], [5.534205, 4.164277, 6.369708], [4.305475, 6.153605, 5.912214], [5.533402, 2.433746, 4.869311], [0.616074, 5.19925, 14.322295], [1.921345, 0.989196, 15.45937], [0.616074, 3.160389, 15.61873], [1.875074, 5.442043, 16.45202], [0.616074, 7.356213, 17.175613], [1.86823, 2.019804, 17.733098], [0.616074, 4.128081, 18.233984], [1.84713, 6.132207, 18.866332], [5.52988, 0.798626, 0.400028], [6.766166, 2.894227, 0.917404], [5.538206, 4.913662, 1.528336], [6.76593, 6.952891, 2.123761], [5.535184, 1.657839, 2.628769], [6.764762, 3.706107, 3.252871], [5.534877, 5.704944, 3.886854], [6.765143, 0.456353, 4.373876], [6.727036, 6.998241, 13.694271], [0.616074, 1.661349, 13.322636], [6.769271, 3.739486, 12.726297], [0.616074, 5.78032, 12.028834], [6.756398, 0.489071, 11.526606], [0.616074, 2.517773, 10.986454], [6.762086, 4.532616, 10.378782], [0.616074, 6.623476, 9.803415], [6.763451, 1.286642, 9.24171], [0.616074, 3.308831, 8.646973], [6.763041, 5.371522, 8.128443], [0.616074, 0.063161, 7.508891], [6.764344, 2.060649, 6.8963], [0.616074, 4.166056, 6.364272], [6.763408, 6.154323, 5.908196], [0.616074, 2.43284, 4.866544]]}, "relaxed_by_dft_angstrom": {"symbols": ["Ni", "Ni", "Ni", "Ni", "Ni", "Ni", "Ni", "Ni", "Ni", "Ni", "Ni", "Ni", "Ni", "Ni", "Ni", "Ni", "Ni", "Ni", "Ni", "Ni", "Ni", "Ni", "Ni", "Ni", "Ni", "Ni", "Ni", "Ni", "Ni", "Ni", "Ni", "Ni", "Ni", "Ni", "Ni", "Ni", "Ni", "Ni", "Ni", "Ni", "Ni", "Ni", "Ni", "Ni", "Ni", "Ni", "Ni", "Ni", "Ni", "Ni", "Ni", "Ni", "Ni", "Ni", "Ni", "Ni", "Ni", "Ni", "Ni", "Ni", "Ni", "Ni", "Ni", "Ni", "Ni", "Ni", "Bi", "Ni", "Ni", "Ni", "Ni", "Ni", "Ni", "Ni", "Ni", "Ni", "Ni", "Ni", "Ni", "Ni", "Ni", "Ni", "Ni", "Ni", "Ni", "Ni", "Ni", "Ni", "Ni", "Ni", "Ni", "Ni", "Ni", "Ni", "Ni", "Ni"], "cell": [[7.378801, 0.0, 0.0], [0.0, 7.378801, 0.0], [0.0, 0.0, 19.057389]], "positions": [[3.08176, 5.004318, 14.377817], [4.305475, 1.192287, 15.483471], [3.151804, 3.231993, 15.936053], [4.305475, 5.365939, 16.453656], [3.105472, 7.349609, 17.17937], [4.305475, 2.033552, 17.734545], [3.074197, 4.116176, 18.224851], [4.305475, 6.120941, 18.869325], [0.616074, 0.802959, 0.381567], [1.843415, 2.890474, 0.92124], [0.616074, 4.923498, 1.535706], [1.844865, 6.952012, 2.124166], [0.616074, 1.651181, 2.624575], [1.845996, 3.70373, 3.250507], [0.616074, 5.702274, 3.884582], [1.845798, 0.45679, 4.377593], [1.87619, 6.996101, 13.715323], [3.08388, 1.738717, 13.406954], [1.844733, 3.738185, 12.715914], [3.086018, 5.762681, 12.07998], [1.855935, 0.487485, 11.536165], [3.075211, 2.511975, 11.004345], [1.8482, 4.534919, 10.379235], [3.080088, 6.620362, 9.83014], [1.848098, 1.285112, 9.240582], [3.077089, 3.305124, 8.652112], [1.847655, 5.375217, 8.130344], [3.076859, 0.060737, 7.519737], [1.846504, 2.063272, 6.895736], [3.076506, 4.166136, 6.371387], [1.847545, 6.152963, 5.906585], [3.076674, 2.435465, 4.868819], [5.52919, 5.004318, 14.377817], [6.684104, 0.993388, 15.457613], [5.459146, 3.231993, 15.936053], [6.733806, 5.444365, 16.448645], [5.505477, 7.349609, 17.17937], [6.742959, 2.020337, 17.740717], [5.536752, 4.116176, 18.224851], [6.762003, 6.135613, 18.861893], [3.081502, 0.795354, 0.39816], [4.305475, 2.89004, 0.922123], [3.072459, 4.913914, 1.527547], [4.305475, 6.947142, 2.126383], [3.075317, 1.653257, 2.629583], [4.305475, 3.705866, 3.248967], [3.076381, 5.701879, 3.887051], [4.305475, 0.455008, 4.380432], [4.305475, 6.984904, 13.840313], [5.527069, 1.738717, 13.406954], [4.305475, 3.728559, 12.737801], [5.524931, 5.762681, 12.07998], [4.305475, 0.481405, 11.590871], [5.535738, 2.511975, 11.004345], [4.305475, 4.529307, 10.389792], [5.530861, 6.620362, 9.83014], [4.305475, 1.281482, 9.261194], [5.53386, 3.305124, 8.652112], [4.305475, 5.370993, 8.135713], [5.53409, 0.060737, 7.519737], [4.305475, 2.058801, 6.902002], [5.534443, 4.166136, 6.371387], [4.305475, 6.152524, 5.910703], [5.534275, 2.435465, 4.868819], [0.616074, 5.178069, 14.304923], [1.926845, 0.993388, 15.457613], [0.616074, 3.155349, 15.624104], [1.877144, 5.444365, 16.448645], [0.616074, 7.352676, 17.162056], [1.86799, 2.020337, 17.740717], [0.616074, 4.135112, 18.244057], [1.848946, 6.135613, 18.861893], [5.529447, 0.795354, 0.39816], [6.767535, 2.890474, 0.92124], [5.538491, 4.913914, 1.527547], [6.766085, 6.952012, 2.124166], [5.535633, 1.653257, 2.629583], [6.764953, 3.70373, 3.250507], [5.534568, 5.701879, 3.887051], [6.765151, 0.45679, 4.377593], [6.734759, 6.996101, 13.715323], [0.616074, 1.666857, 13.324297], [6.766216, 3.738185, 12.715914], [0.616074, 5.784737, 12.030147], [6.755014, 0.487485, 11.536165], [0.616074, 2.512696, 10.985552], [6.762749, 4.534919, 10.379235], [0.616074, 6.627407, 9.807625], [6.762851, 1.285112, 9.240582], [0.616074, 3.308725, 8.648367], [6.763294, 5.375217, 8.130344], [0.616074, 0.06471, 7.507374], [6.764445, 2.063272, 6.895736], [0.616074, 4.167803, 6.367262], [6.763404, 6.152963, 5.906585], [0.616074, 2.43541, 4.86598]]}}, {"cell": "Σ9(221) tilt boundary with one Bi", "site": "in place of one Ni, 0.1 Å from site 1, with like sites only 2.46 Å apart, 10 neighbours at 2.47–2.60 Å and the next at 3.36", "energy_from_the_grain_eV": -0.745, "dft_version": "0.2.0", "k_mesh": [5, 5, 2], "energy_eV": -567702.9403359585, "stress_GPa": [[-1.0775, -0.0, -0.0], [-0.0, -2.3602, -0.6929], [-0.0, -0.6929, -4.309]], "total_site_moment_bohr_magnetons": 73.77, "start_made_by": "relaxation in the learned potential PET-OMat", "start_angstrom": {"symbols": ["Ni", "Ni", "Ni", "Ni", "Ni", "Ni", "Ni", "Ni", "Ni", "Ni", "Ni", "Ni", "Ni", "Ni", "Ni", "Ni", "Ni", "Ni", "Ni", "Ni", "Ni", "Ni", "Ni", "Ni", "Ni", "Ni", "Ni", "Ni", "Ni", "Ni", "Ni", "Ni", "Ni", "Ni", "Ni", "Ni", "Ni", "Ni", "Ni", "Ni", "Ni", "Ni", "Ni", "Ni", "Ni", "Ni", "Ni", "Ni", "Ni", "Ni", "Ni", "Ni", "Ni", "Ni", "Ni", "Ni", "Ni", "Ni", "Ni", "Ni", "Ni", "Ni", "Ni", "Bi", "Ni", "Ni", "Ni", "Ni", "Ni", "Ni", "Ni", "Ni", "Ni", "Ni", "Ni", "Ni", "Ni", "Ni", "Ni", "Ni", "Ni", "Ni", "Ni", "Ni", "Ni", "Ni", "Ni", "Ni", "Ni", "Ni", "Ni", "Ni", "Ni", "Ni", "Ni", "Ni"], "cell": [[7.378801, 0.0, 0.0], [0.0, 7.378801, 0.0], [0.0, 0.0, 19.057389]], "positions": [[3.073109, 4.999112, 14.391063], [4.302551, 1.267701, 15.425271], [3.07376, 3.252498, 15.878936], [4.303967, 5.347224, 16.416407], [3.075217, 7.351146, 17.029826], [4.302923, 2.030925, 17.638251], [3.072209, 4.095223, 18.159334], [4.304107, 6.120507, 18.74647], [0.615631, 0.776658, 0.293971], [1.845874, 2.859914, 0.846015], [0.631, 4.902576, 1.41497], [1.845874, 6.908878, 2.054838], [0.624787, 1.616235, 2.548039], [1.845874, 3.670754, 3.159912], [0.626293, 5.628176, 3.874662], [1.845874, 0.392444, 4.288461], [1.845874, 6.978943, 13.896265], [3.07439, 1.727672, 13.410349], [1.845874, 3.72701, 12.776784], [3.074044, 5.791231, 12.157781], [1.845874, 0.490132, 11.641329], [3.073991, 2.518549, 11.053867], [1.845874, 4.564184, 10.465141], [3.067969, 6.642699, 9.90557], [1.845874, 1.301257, 9.307071], [3.066347, 3.354358, 8.743604], [1.845874, 5.403078, 8.182219], [3.069708, 0.071777, 7.571639], [1.845874, 2.096399, 6.96598], [3.070144, 4.183344, 6.410454], [1.845874, 6.183355, 5.923], [3.003493, 2.405837, 4.855887], [5.535275, 4.998293, 14.391767], [6.767999, 1.267701, 15.425271], [5.535275, 3.249077, 15.872477], [6.766583, 5.347224, 16.416407], [5.535275, 7.34566, 17.01496], [6.767627, 2.030925, 17.638251], [5.535275, 4.091053, 18.153672], [6.766443, 6.120507, 18.74647], [3.076118, 0.776658, 0.293971], [4.300776, 2.856187, 0.819911], [3.060749, 4.902576, 1.41497], [4.302442, 6.888692, 2.010623], [3.066962, 1.616235, 2.548039], [4.26035, 3.697631, 3.07909], [3.065456, 5.628176, 3.874662], [4.254351, 0.332439, 4.218976], [4.305165, 6.97359, 13.900771], [5.535275, 1.725516, 13.414709], [4.304058, 3.725535, 12.783516], [5.535275, 5.787832, 12.160845], [4.303978, 0.483272, 11.649739], [5.535275, 2.514486, 11.070461], [4.302225, 4.560145, 10.476801], [5.535275, 6.635612, 9.913246], [4.30608, 1.286026, 9.34136], [5.535275, 3.33726, 8.784424], [4.283234, 5.423619, 8.222843], [5.535275, 0.071927, 7.582327], [4.246227, 2.103912, 7.080859], [5.535275, 4.272138, 6.594518], [4.302892, 6.192715, 5.926593], [5.535275, 2.464969, 4.912431], [0.61864, 4.999112, 14.391063], [1.845874, 1.267756, 15.430961], [0.617989, 3.252498, 15.878936], [1.845874, 5.353339, 16.420297], [0.616532, 7.351146, 17.029826], [1.845874, 2.031217, 17.653054], [0.61954, 4.095223, 18.159334], [1.845874, 6.133229, 18.759022], [5.535275, 0.763985, 0.251402], [6.769774, 2.856187, 0.819911], [5.535275, 4.888663, 1.412171], [6.768108, 6.888692, 2.010623], [5.535275, 1.57927, 2.463286], [6.8102, 3.697631, 3.07909], [5.535275, 5.661502, 3.839849], [6.816199, 0.332439, 4.218976], [6.765385, 6.97359, 13.900771], [0.617359, 1.727672, 13.410349], [6.766492, 3.725535, 12.783516], [0.617705, 5.791231, 12.157781], [6.766572, 0.483272, 11.649739], [0.617758, 2.518549, 11.053867], [6.768325, 4.560145, 10.476801], [0.62378, 6.642699, 9.90557], [6.76447, 1.286026, 9.34136], [0.625402, 3.354358, 8.743604], [6.787316, 5.423619, 8.222843], [0.622041, 0.071777, 7.571639], [6.824323, 2.103912, 7.080859], [0.621605, 4.183344, 6.410454], [6.767658, 6.192715, 5.926593], [0.688256, 2.405837, 4.855887]]}, "relaxed_by_dft_angstrom": {"symbols": ["Ni", "Ni", "Ni", "Ni", "Ni", "Ni", "Ni", "Ni", "Ni", "Ni", "Ni", "Ni", "Ni", "Ni", "Ni", "Ni", "Ni", "Ni", "Ni", "Ni", "Ni", "Ni", "Ni", "Ni", "Ni", "Ni", "Ni", "Ni", "Ni", "Ni", "Ni", "Ni", "Ni", "Ni", "Ni", "Ni", "Ni", "Ni", "Ni", "Ni", "Ni", "Ni", "Ni", "Ni", "Ni", "Ni", "Ni", "Ni", "Ni", "Ni", "Ni", "Ni", "Ni", "Ni", "Ni", "Ni", "Ni", "Ni", "Ni", "Ni", "Ni", "Ni", "Ni", "Bi", "Ni", "Ni", "Ni", "Ni", "Ni", "Ni", "Ni", "Ni", "Ni", "Ni", "Ni", "Ni", "Ni", "Ni", "Ni", "Ni", "Ni", "Ni", "Ni", "Ni", "Ni", "Ni", "Ni", "Ni", "Ni", "Ni", "Ni", "Ni", "Ni", "Ni", "Ni", "Ni"], "cell": [[7.378801, 0.0, 0.0], [0.0, 7.378801, 0.0], [0.0, 0.0, 19.057389]], "positions": [[3.073836, 4.99651, 14.390157], [4.30376, 1.267175, 15.424718], [3.073838, 3.248302, 15.877981], [4.303519, 5.344502, 16.414861], [3.074517, 7.349262, 17.027281], [4.303212, 2.02778, 17.638961], [3.072672, 4.093872, 18.157007], [4.303911, 6.120376, 18.744131], [0.615108, 0.775579, 0.291414], [1.845874, 2.85918, 0.842894], [0.628753, 4.902936, 1.415182], [1.845874, 6.912222, 2.051097], [0.625703, 1.614542, 2.547071], [1.845874, 3.674151, 3.151918], [0.628879, 5.633324, 3.869485], [1.845874, 0.39065, 4.289622], [1.845874, 6.976859, 13.901181], [3.074593, 1.73034, 13.412583], [1.845874, 3.728987, 12.775051], [3.074581, 5.794395, 12.159202], [1.845874, 0.491746, 11.648108], [3.073437, 2.517971, 11.055339], [1.845874, 4.566113, 10.466289], [3.067972, 6.64524, 9.907133], [1.845874, 1.299929, 9.310328], [3.065423, 3.353666, 8.745742], [1.845874, 5.406808, 8.185479], [3.071434, 0.071018, 7.572821], [1.845874, 2.095373, 6.966687], [3.068356, 4.183442, 6.421835], [1.845874, 6.181273, 5.921731], [2.997451, 2.40926, 4.850612], [5.535275, 4.996179, 14.391193], [6.76679, 1.267175, 15.424718], [5.535275, 3.246525, 15.876112], [6.767031, 5.344502, 16.414861], [5.535275, 7.343842, 17.01529], [6.767337, 2.02778, 17.638961], [5.535275, 4.091061, 18.153742], [6.766638, 6.120376, 18.744131], [3.076641, 0.775579, 0.291414], [4.302165, 2.854319, 0.8195], [3.062996, 4.902936, 1.415182], [4.303327, 6.889435, 2.008367], [3.066046, 1.614542, 2.547071], [4.254352, 3.703299, 3.076279], [3.06287, 5.633324, 3.869485], [4.251793, 0.327871, 4.224157], [4.305113, 6.972761, 13.905328], [5.535275, 1.727278, 13.415592], [4.304191, 3.727046, 12.78062], [5.535275, 5.790332, 12.161519], [4.303686, 0.484881, 11.650278], [5.535275, 2.513535, 11.070406], [4.302496, 4.560107, 10.477683], [5.535275, 6.64037, 9.914493], [4.306204, 1.289863, 9.337321], [5.535275, 3.337339, 8.779389], [4.28605, 5.423063, 8.227291], [5.535275, 0.071955, 7.584604], [4.242362, 2.105449, 7.078175], [5.535275, 4.275966, 6.597982], [4.302298, 6.187381, 5.927012], [5.535275, 2.470805, 4.909538], [0.617912, 4.99651, 14.390157], [1.845874, 1.266119, 15.430077], [0.617911, 3.248302, 15.877981], [1.845874, 5.351418, 16.416212], [0.617232, 7.349262, 17.027281], [1.845874, 2.029282, 17.651158], [0.619077, 4.093872, 18.157007], [1.845874, 6.130208, 18.758886], [5.535275, 0.763618, 0.253868], [6.768385, 2.854319, 0.8195], [5.535275, 4.886032, 1.412562], [6.767223, 6.889435, 2.008367], [5.535275, 1.574782, 2.466021], [6.816198, 3.703299, 3.076279], [5.535275, 5.663682, 3.837678], [6.818756, 0.327871, 4.224157], [6.765437, 6.972761, 13.905328], [0.617156, 1.73034, 13.412583], [6.766359, 3.727046, 12.78062], [0.617167, 5.794395, 12.159202], [6.766864, 0.484881, 11.650278], [0.618312, 2.517971, 11.055339], [6.768053, 4.560107, 10.477683], [0.623776, 6.64524, 9.907133], [6.764346, 1.289863, 9.337321], [0.626325, 3.353666, 8.745742], [6.7845, 5.423063, 8.227291], [0.620315, 0.071018, 7.572821], [6.828188, 2.105449, 7.078175], [0.623393, 4.183442, 6.421835], [6.768252, 6.187381, 5.927012], [0.694298, 2.40926, 4.850612]]}}, {"cell": "Σ9(221) tilt boundary with one Bi", "site": "in place of one Ni, 0.2 Å from site 3, with like sites only 2.46 Å apart, 13 neighbours at 2.52–3.14 Å and the next at 3.60", "energy_from_the_grain_eV": -0.735, "dft_version": "0.2.0", "k_mesh": [5, 5, 2], "energy_eV": -567702.9885970729, "stress_GPa": [[-1.1268, -0.0, -0.0], [-0.0, -2.0573, 0.4909], [-0.0, 0.4909, -3.5463]], "total_site_moment_bohr_magnetons": 73.89, "start_made_by": "relaxation in the learned potential PET-OMat", "start_angstrom": {"symbols": ["Ni", "Ni", "Ni", "Ni", "Ni", "Ni", "Ni", "Ni", "Ni", "Ni", "Ni", "Ni", "Ni", "Ni", "Ni", "Ni", "Ni", "Ni", "Ni", "Ni", "Ni", "Ni", "Ni", "Ni", "Ni", "Ni", "Ni", "Ni", "Bi", "Ni", "Ni", "Ni", "Ni", "Ni", "Ni", "Ni", "Ni", "Ni", "Ni", "Ni", "Ni", "Ni", "Ni", "Ni", "Ni", "Ni", "Ni", "Ni", "Ni", "Ni", "Ni", "Ni", "Ni", "Ni", "Ni", "Ni", "Ni", "Ni", "Ni", "Ni", "Ni", "Ni", "Ni", "Ni", "Ni", "Ni", "Ni", "Ni", "Ni", "Ni", "Ni", "Ni", "Ni", "Ni", "Ni", "Ni", "Ni", "Ni", "Ni", "Ni", "Ni", "Ni", "Ni", "Ni", "Ni", "Ni", "Ni", "Ni", "Ni", "Ni", "Ni", "Ni", "Ni", "Ni", "Ni", "Ni"], "cell": [[7.378801, 0.0, 0.0], [0.0, 7.378801, 0.0], [0.0, 0.0, 19.057389]], "positions": [[3.077341, 4.939418, 14.393664], [4.307471, 1.299133, 15.42525], [3.077193, 3.274887, 15.933405], [4.306211, 5.40958, 16.408859], [3.075312, 7.405731, 17.037964], [4.307203, 2.080654, 17.670596], [3.076978, 4.16501, 18.177115], [4.304562, 6.20101, 18.767603], [0.614847, 0.845811, 0.303933], [1.845874, 2.939774, 0.851077], [0.615247, 4.984717, 1.437246], [1.845874, 6.990285, 2.035387], [0.613775, 1.701291, 2.539624], [1.845874, 3.778602, 3.1418], [0.616198, 5.752893, 3.860928], [1.845874, 0.492699, 4.249936], [1.845874, 6.927169, 13.95013], [3.077422, 1.651788, 13.395934], [1.845874, 3.651286, 12.786215], [3.075142, 5.708181, 12.177511], [1.845874, 0.389573, 11.675596], [3.07868, 2.435479, 11.05849], [1.845874, 4.45727, 10.465976], [3.077982, 6.519256, 9.933615], [1.845874, 1.178034, 9.396763], [3.09739, 3.253887, 8.728664], [1.845874, 5.285809, 8.19208], [3.136849, -0.114608, 7.674472], [1.845874, 1.861945, 6.784605], [3.10296, 4.239357, 6.368345], [1.845874, 6.217939, 5.909371], [3.141486, 2.568782, 4.72534], [5.535275, 4.946949, 14.388142], [6.763079, 1.299133, 15.42525], [5.535275, 3.277171, 15.92724], [6.764339, 5.40958, 16.408859], [5.535275, 7.406803, 17.045076], [6.763347, 2.080654, 17.670596], [5.535275, 4.167477, 18.173263], [6.765988, 6.20101, 18.767603], [3.076901, 0.845811, 0.303933], [4.309096, 2.939655, 0.853235], [3.076502, 4.984717, 1.437246], [4.302244, 7.001879, 2.066896], [3.077974, 1.701291, 2.539624], [4.322658, 3.796723, 3.132939], [3.075551, 5.752893, 3.860928], [4.30737, 0.506407, 4.335289], [4.305236, 6.931607, 13.931947], [5.535275, 1.648751, 13.388302], [4.307759, 3.652883, 12.784903], [5.535275, 5.719498, 12.163202], [4.304328, 0.398984, 11.641809], [5.535275, 2.434547, 11.047535], [4.314332, 4.468842, 10.472301], [5.535275, 6.54627, 9.898123], [4.309273, 1.210995, 9.321871], [5.535275, 3.227115, 8.701878], [4.325681, 5.279055, 8.191983], [5.535275, -0.008619, 7.601806], [4.37075, 2.006111, 6.87692], [5.535275, 4.162029, 6.404105], [4.327148, 6.200286, 5.907634], [5.535275, 2.528826, 4.798227], [0.614408, 4.939418, 14.393664], [1.845874, 1.304424, 15.426326], [0.614556, 3.274887, 15.933405], [1.845874, 5.406326, 16.4091], [0.616437, 7.405731, 17.037964], [1.845874, 2.081728, 17.669083], [0.614771, 4.16501, 18.177115], [1.845874, 6.196066, 18.762802], [5.535275, 0.846673, 0.319122], [6.761454, 2.939655, 0.853235], [5.535275, 4.995473, 1.428325], [6.768306, 7.001879, 2.066896], [5.535275, 1.703495, 2.571363], [6.747891, 3.796723, 3.132939], [5.535275, 5.770773, 3.843244], [6.763179, 0.506407, 4.335289], [6.765314, 6.931607, 13.931947], [0.614326, 1.651788, 13.395934], [6.762791, 3.652883, 12.784903], [0.616607, 5.708181, 12.177511], [6.766221, 0.398984, 11.641809], [0.613069, 2.435479, 11.05849], [6.756218, 4.468842, 10.472301], [0.613767, 6.519256, 9.933615], [6.761277, 1.210995, 9.321871], [0.594359, 3.253887, 8.728664], [6.744869, 5.279055, 8.191983], [0.5549, -0.114608, 7.674472], [6.6998, 2.006111, 6.87692], [0.588789, 4.239357, 6.368345], [6.743402, 6.200286, 5.907634], [0.550263, 2.568782, 4.72534]]}, "relaxed_by_dft_angstrom": {"symbols": ["Ni", "Ni", "Ni", "Ni", "Ni", "Ni", "Ni", "Ni", "Ni", "Ni", "Ni", "Ni", "Ni", "Ni", "Ni", "Ni", "Ni", "Ni", "Ni", "Ni", "Ni", "Ni", "Ni", "Ni", "Ni", "Ni", "Ni", "Ni", "Bi", "Ni", "Ni", "Ni", "Ni", "Ni", "Ni", "Ni", "Ni", "Ni", "Ni", "Ni", "Ni", "Ni", "Ni", "Ni", "Ni", "Ni", "Ni", "Ni", "Ni", "Ni", "Ni", "Ni", "Ni", "Ni", "Ni", "Ni", "Ni", "Ni", "Ni", "Ni", "Ni", "Ni", "Ni", "Ni", "Ni", "Ni", "Ni", "Ni", "Ni", "Ni", "Ni", "Ni", "Ni", "Ni", "Ni", "Ni", "Ni", "Ni", "Ni", "Ni", "Ni", "Ni", "Ni", "Ni", "Ni", "Ni", "Ni", "Ni", "Ni", "Ni", "Ni", "Ni", "Ni", "Ni", "Ni", "Ni"], "cell": [[7.378801, 0.0, 0.0], [0.0, 7.378801, 0.0], [0.0, 0.0, 19.057389]], "positions": [[3.07741, 4.941615, 14.394938], [4.30797, 1.298849, 15.425826], [3.07687, 3.274375, 15.92967], [4.306058, 5.408895, 16.409396], [3.075021, 7.405744, 17.037893], [4.306897, 2.082287, 17.6692], [3.076897, 4.164698, 18.176945], [4.304929, 6.200672, 18.76782], [0.614932, 0.846654, 0.303039], [1.845874, 2.939534, 0.851457], [0.615836, 4.983058, 1.440414], [1.845874, 6.992401, 2.035826], [0.613941, 1.701588, 2.542104], [1.845874, 3.773702, 3.144889], [0.619166, 5.753984, 3.856726], [1.845874, 0.493656, 4.252774], [1.845874, 6.926809, 13.942959], [3.077428, 1.653559, 13.396207], [1.845874, 3.654348, 12.786267], [3.075543, 5.710575, 12.177142], [1.845874, 0.392661, 11.672139], [3.077774, 2.436391, 11.058324], [1.845874, 4.461394, 10.468949], [3.078171, 6.522828, 9.933646], [1.845874, 1.179899, 9.390157], [3.095654, 3.259026, 8.733714], [1.845874, 5.29074, 8.200176], [3.144109, -0.117795, 7.668917], [1.845874, 1.849862, 6.770078], [3.101802, 4.234777, 6.377972], [1.845874, 6.205304, 5.912148], [3.149152, 2.571591, 4.726132], [5.535275, 4.948491, 14.389594], [6.762579, 1.298849, 15.425826], [5.535275, 3.278086, 15.924749], [6.764492, 5.408895, 16.409396], [5.535275, 7.406835, 17.045173], [6.763652, 2.082287, 17.6692], [5.535275, 4.167629, 18.173098], [6.765621, 6.200672, 18.76782], [3.076817, 0.846654, 0.303039], [4.308713, 2.939806, 0.8528], [3.075912, 4.983058, 1.440414], [4.302629, 7.002281, 2.062002], [3.077807, 1.701588, 2.542104], [4.32521, 3.793798, 3.135747], [3.072583, 5.753984, 3.856726], [4.31122, 0.500798, 4.327095], [4.304854, 6.932084, 13.931361], [5.535275, 1.652266, 13.390991], [4.307195, 3.655613, 12.784245], [5.535275, 5.720793, 12.164407], [4.303773, 0.401982, 11.644433], [5.535275, 2.435196, 11.047611], [4.314267, 4.471877, 10.473509], [5.535275, 6.549865, 9.899511], [4.31047, 1.21109, 9.320545], [5.535275, 3.233691, 8.708409], [4.326048, 5.279823, 8.191336], [5.535275, -0.011365, 7.598276], [4.374067, 2.011106, 6.88742], [5.535275, 4.157735, 6.404492], [4.326665, 6.191075, 5.903449], [5.535275, 2.518901, 4.802677], [0.614339, 4.941615, 14.394938], [1.845874, 1.301512, 15.425876], [0.614879, 3.274375, 15.92967], [1.845874, 5.405635, 16.40964], [0.616728, 7.405744, 17.037893], [1.845874, 2.081917, 17.668572], [0.614851, 4.164698, 18.176945], [1.845874, 6.195246, 18.764546], [5.535275, 0.847953, 0.314374], [6.761836, 2.939806, 0.8528], [5.535275, 4.99235, 1.430942], [6.767921, 7.002281, 2.062002], [5.535275, 1.703173, 2.566451], [6.74534, 3.793798, 3.135747], [5.535275, 5.767905, 3.840624], [6.75933, 0.500798, 4.327095], [6.765696, 6.932084, 13.931361], [0.614321, 1.653559, 13.396207], [6.763355, 3.655613, 12.784245], [0.616205, 5.710575, 12.177142], [6.766776, 0.401982, 11.644433], [0.613975, 2.436391, 11.058324], [6.756283, 4.471877, 10.473509], [0.613578, 6.522828, 9.933646], [6.76008, 1.21109, 9.320545], [0.596095, 3.259026, 8.733714], [6.744501, 5.279823, 8.191336], [0.54764, -0.117795, 7.668917], [6.696483, 2.011106, 6.88742], [0.589946, 4.234777, 6.377972], [6.743884, 6.191075, 5.903449], [0.542596, 2.571591, 4.726132]]}}, {"cell": "clean Σ5(100) twist boundary", "dft_version": "0.2.0", "k_mesh": [4, 4, 2], "energy_eV": -584519.1276178955, "stress_GPa": [[1.8382, 0.0, -0.0], [0.0, 1.8382, -0.0], [-0.0, -0.0, 0.2944]], "total_site_moment_bohr_magnetons": 81.76, "start_made_by": "relaxation in the learned potential PET-OMat", "start_angstrom": {"symbols": ["Ni", "Ni", "Ni", "Ni", "Ni", "Ni", "Ni", "Ni", "Ni", "Ni", "Ni", "Ni", "Ni", "Ni", "Ni", "Ni", "Ni", "Ni", "Ni", "Ni", "Ni", "Ni", "Ni", "Ni", "Ni", "Ni", "Ni", "Ni", "Ni", "Ni", "Ni", "Ni", "Ni", "Ni", "Ni", "Ni", "Ni", "Ni", "Ni", "Ni", "Ni", "Ni", "Ni", "Ni", "Ni", "Ni", "Ni", "Ni", "Ni", "Ni", "Ni", "Ni", "Ni", "Ni", "Ni", "Ni", "Ni", "Ni", "Ni", "Ni", "Ni", "Ni", "Ni", "Ni", "Ni", "Ni", "Ni", "Ni", "Ni", "Ni", "Ni", "Ni", "Ni", "Ni", "Ni", "Ni", "Ni", "Ni", "Ni", "Ni", "Ni", "Ni", "Ni", "Ni", "Ni", "Ni", "Ni", "Ni", "Ni", "Ni", "Ni", "Ni", "Ni", "Ni", "Ni", "Ni", "Ni", "Ni", "Ni", "Ni"], "cell": [[7.378801, -2.4596, 0.0], [2.4596, 7.378801, 0.0], [0.0, 0.0, 17.910358]], "positions": [[7.440753, 2.481685, 14.490384], [2.401467, 2.464454, 14.490384], [2.470125, 4.872627, 14.490384], [4.92111, 2.47307, 14.270208], [7.372094, 0.073512, 14.490384], [8.627154, 3.716359, 16.165516], [3.704799, 3.686226, 16.165516], [6.13742, 1.259913, 16.165516], [1.215066, 1.22978, 16.165516], [8.61051, 1.243269, 16.227133], [7.38071, -2.446131, 0.010575], [7.368825, 0.003515, 0.010575], [7.370756, 2.484954, 0.010575], [2.471463, 2.461185, 0.010575], [2.473394, 4.942624, 0.010575], [1.215066, 1.22978, 1.765991], [8.61051, 1.243269, 1.704374], [8.627154, 3.716359, 1.765991], [3.704799, 3.686226, 1.765991], [6.13742, 1.259913, 1.765991], [2.401467, 2.464454, 3.441123], [2.470125, 4.872627, 3.441123], [7.38071, -2.446131, 3.661299], [7.372094, 0.073512, 3.441123], [7.440753, 2.481685, 3.441123], [2.750388, 5.713415, 12.396301], [7.091832, -0.767276, 12.396301], [6.599965, 2.761948, 12.396301], [8.61051, 1.243269, 12.616478], [3.242254, 2.184191, 12.396301], [6.909568, 1.00253, 10.72117], [1.472448, 2.001927, 10.72117], [8.369771, 2.944212, 10.72117], [2.932652, 3.943609, 10.72117], [7.38071, -2.446131, 10.659552], [8.61051, 1.243269, 8.965753], [3.184296, 2.223574, 8.965753], [2.711005, 5.655456, 8.965753], [7.131214, -0.709317, 8.965753], [6.657924, 2.722565, 8.965753], [2.932652, 3.943609, 7.210337], [4.92111, 2.47307, 7.271954], [6.909568, 1.00253, 7.210337], [1.472448, 2.001927, 7.210337], [8.369771, 2.944212, 7.210337], [7.091832, -0.767276, 5.535205], [6.599965, 2.761948, 5.535205], [8.61051, 1.243269, 5.315029], [3.242254, 2.184191, 5.535205], [2.750388, 5.713415, 5.535205], [2.521552, 0.022085, 14.490384], [7.320667, 4.924054, 14.490384], [4.929725, -0.046574, 14.490384], [7.38071, -2.446131, 14.270208], [4.912494, 4.992713, 14.490384], [3.707953, 1.256759, 16.165516], [6.164399, -1.232974, 16.165516], [3.67782, 6.179113, 16.165516], [6.134266, 3.68938, 16.165516], [3.69131, -1.216331, 16.227133], [4.92111, 2.47307, 0.010575], [4.909225, 4.922716, 0.010575], [2.451556, 0.025354, 0.010575], [7.390664, 4.920785, 0.010575], [4.932995, 0.023423, 0.010575], [6.134266, 3.68938, 1.765991], [3.69131, -1.216331, 1.704374], [3.707953, 1.256759, 1.765991], [6.164399, -1.232974, 1.765991], [3.67782, 6.179113, 1.765991], [7.320667, 4.924054, 3.441123], [4.929725, -0.046574, 3.441123], [4.92111, 2.47307, 3.661299], [4.912494, 4.992713, 3.441123], [2.521552, 0.022085, 3.441123], [5.209988, 0.794214, 12.396301], [4.632232, 4.151925, 12.396301], [1.680764, 0.302347, 12.396301], [3.69131, -1.216331, 12.616478], [8.161455, 4.643792, 12.396301], [4.449968, 5.921731, 10.72117], [6.391649, 4.461528, 10.72117], [3.450571, 0.484611, 10.72117], [5.392252, -0.975592, 10.72117], [4.92111, 2.47307, 10.659552], [3.69131, -1.216331, 8.965753], [8.103496, 4.683174, 8.965753], [5.170605, 0.736255, 8.965753], [4.671614, 4.209884, 8.965753], [1.738723, 0.262965, 8.965753], [5.392252, -0.975592, 7.210337], [7.38071, -2.446131, 7.271954], [4.449968, 5.921731, 7.210337], [6.391649, 4.461528, 7.210337], [3.450571, 0.484611, 7.210337], [4.632232, 4.151925, 5.535205], [1.680764, 0.302347, 5.535205], [3.69131, -1.216331, 5.315029], [8.161455, 4.643792, 5.535205], [5.209988, 0.794214, 5.535205]]}, "relaxed_by_dft_angstrom": {"symbols": ["Ni", "Ni", "Ni", "Ni", "Ni", "Ni", "Ni", "Ni", "Ni", "Ni", "Ni", "Ni", "Ni", "Ni", "Ni", "Ni", "Ni", "Ni", "Ni", "Ni", "Ni", "Ni", "Ni", "Ni", "Ni", "Ni", "Ni", "Ni", "Ni", "Ni", "Ni", "Ni", "Ni", "Ni", "Ni", "Ni", "Ni", "Ni", "Ni", "Ni", "Ni", "Ni", "Ni", "Ni", "Ni", "Ni", "Ni", "Ni", "Ni", "Ni", "Ni", "Ni", "Ni", "Ni", "Ni", "Ni", "Ni", "Ni", "Ni", "Ni", "Ni", "Ni", "Ni", "Ni", "Ni", "Ni", "Ni", "Ni", "Ni", "Ni", "Ni", "Ni", "Ni", "Ni", "Ni", "Ni", "Ni", "Ni", "Ni", "Ni", "Ni", "Ni", "Ni", "Ni", "Ni", "Ni", "Ni", "Ni", "Ni", "Ni", "Ni", "Ni", "Ni", "Ni", "Ni", "Ni", "Ni", "Ni", "Ni", "Ni"], "cell": [[7.378801, -2.4596, 0.0], [2.4596, 7.378801, 0.0], [0.0, 0.0, 17.910358]], "positions": [[7.438631, 2.476388, 14.48722], [2.403589, 2.469751, 14.48722], [2.464828, 4.874749, 14.48722], [4.92111, 2.47307, 14.270593], [7.377391, 0.07139, 14.48722], [8.626785, 3.713868, 16.164908], [3.702307, 3.686595, 16.164908], [6.139912, 1.259544, 16.164908], [1.215434, 1.232271, 16.164908], [8.61051, 1.24327, 16.226609], [7.38071, -2.446131, 0.010574], [7.368129, 0.004478, 0.010574], [7.371718, 2.485651, 0.010574], [2.470501, 2.460488, 0.010574], [2.474091, 4.941661, 0.010574], [1.215434, 1.232271, 1.766598], [8.61051, 1.24327, 1.704898], [8.626785, 3.713868, 1.766598], [3.702307, 3.686595, 1.766598], [6.139912, 1.259544, 1.766598], [2.403589, 2.469751, 3.444287], [2.464828, 4.874749, 3.444287], [7.38071, -2.446131, 3.660914], [7.377391, 0.07139, 3.444287], [7.438631, 2.476388, 3.444287], [2.744877, 5.714895, 12.399466], [7.097343, -0.768756, 12.399466], [6.598485, 2.756437, 12.399466], [8.61051, 1.24327, 12.616093], [3.243735, 2.189702, 12.399466], [6.907353, 1.003731, 10.721777], [1.471248, 1.999712, 10.721777], [8.370971, 2.946427, 10.721777], [2.934866, 3.942408, 10.721777], [7.38071, -2.446131, 10.660077], [8.61051, 1.24327, 8.965753], [3.184647, 2.222439, 8.965753], [2.71214, 5.655807, 8.965753], [7.13008, -0.709668, 8.965753], [6.657572, 2.7237, 8.965753], [2.934866, 3.942408, 7.209729], [4.92111, 2.47307, 7.27143], [6.907353, 1.003731, 7.209729], [1.471248, 1.999712, 7.209729], [8.370971, 2.946427, 7.209729], [7.097343, -0.768756, 5.532041], [6.598485, 2.756437, 5.532041], [8.61051, 1.24327, 5.315414], [3.243735, 2.189702, 5.532041], [2.744877, 5.714895, 5.532041], [2.51943, 0.016788, 14.48722], [7.322789, 4.929351, 14.48722], [4.924429, -0.044452, 14.48722], [7.38071, -2.446131, 14.270593], [4.917791, 4.990591, 14.48722], [3.707585, 1.254267, 16.164908], [6.161908, -1.232606, 16.164908], [3.680312, 6.178745, 16.164908], [6.134635, 3.691872, 16.164908], [3.69131, -1.216331, 16.226609], [4.92111, 2.47307, 0.010574], [4.908528, 4.923678, 0.010574], [2.452518, 0.026051, 0.010574], [7.389702, 4.920088, 0.010574], [4.933691, 0.022461, 0.010574], [6.134635, 3.691872, 1.766598], [3.69131, -1.216331, 1.704898], [3.707585, 1.254267, 1.766598], [6.161908, -1.232606, 1.766598], [3.680312, 6.178745, 1.766598], [7.322789, 4.929351, 3.444287], [4.924429, -0.044452, 3.444287], [4.92111, 2.47307, 3.660914], [4.917791, 4.990591, 3.444287], [2.51943, 0.016788, 3.444287], [5.204477, 0.795695, 12.399466], [4.637742, 4.150444, 12.399466], [1.679284, 0.296837, 12.399466], [3.69131, -1.216331, 12.616093], [8.162935, 4.649302, 12.399466], [4.447753, 5.922931, 10.721777], [6.390448, 4.459313, 10.721777], [3.451771, 0.486826, 10.721777], [5.394467, -0.976792, 10.721777], [4.92111, 2.47307, 10.660077], [3.69131, -1.216331, 8.965753], [8.103848, 4.68204, 8.965753], [5.17174, 0.736607, 8.965753], [4.670479, 4.209532, 8.965753], [1.738372, 0.264099, 8.965753], [5.394467, -0.976792, 7.209729], [7.38071, -2.446131, 7.27143], [4.447753, 5.922931, 7.209729], [6.390448, 4.459313, 7.209729], [3.451771, 0.486826, 7.209729], [4.637742, 4.150444, 5.532041], [1.679284, 0.296837, 5.532041], [3.69131, -1.216331, 5.315414], [8.162935, 4.649302, 5.532041], [5.204477, 0.795695, 5.532041]]}}, {"cell": "Σ5(100) twist boundary with one Bi", "site": "in place of one Ni, 0.0 Å from site 2, 12 neighbours at 2.63–2.68 Å and the next at 3.42", "energy_from_the_grain_eV": -1.223, "dft_version": "0.2.0", "k_mesh": [4, 4, 2], "energy_eV": -591084.1375982744, "stress_GPa": [[-0.2665, -0.0, -0.0], [-0.0, -0.2665, 0.0], [-0.0, 0.0, -2.0098]], "total_site_moment_bohr_magnetons": 78.48, "start_made_by": "relaxation in the learned potential PET-OMat", "start_angstrom": {"symbols": ["Ni", "Ni", "Ni", "Bi", "Ni", "Ni", "Ni", "Ni", "Ni", "Ni", "Ni", "Ni", "Ni", "Ni", "Ni", "Ni", "Ni", "Ni", "Ni", "Ni", "Ni", "Ni", "Ni", "Ni", "Ni", "Ni", "Ni", "Ni", "Ni", "Ni", "Ni", "Ni", "Ni", "Ni", "Ni", "Ni", "Ni", "Ni", "Ni", "Ni", "Ni", "Ni", "Ni", "Ni", "Ni", "Ni", "Ni", "Ni", "Ni", "Ni", "Ni", "Ni", "Ni", "Ni", "Ni", "Ni", "Ni", "Ni", "Ni", "Ni", "Ni", "Ni", "Ni", "Ni", "Ni", "Ni", "Ni", "Ni", "Ni", "Ni", "Ni", "Ni", "Ni", "Ni", "Ni", "Ni", "Ni", "Ni", "Ni", "Ni", "Ni", "Ni", "Ni", "Ni", "Ni", "Ni", "Ni", "Ni", "Ni", "Ni", "Ni", "Ni", "Ni", "Ni", "Ni", "Ni", "Ni", "Ni", "Ni", "Ni"], "cell": [[7.378801, -2.4596, 0.0], [2.4596, 7.378801, 0.0], [0.0, 0.0, 17.910358]], "positions": [[7.559272, 2.468618, 14.47642], [2.284382, 2.484458, 14.47642], [2.513787, 4.891925, 14.500853], [4.921827, 2.476538, 14.256789], [7.329865, 0.061151, 14.500853], [8.648489, 3.709722, 16.202699], [3.673646, 3.736152, 16.249904], [6.170008, 1.216925, 16.249904], [1.195164, 1.243355, 16.202699], [8.611227, 1.246738, 16.263914], [7.381427, -2.442662, 0.051022], [7.37509, -0.005416, 0.058185], [7.380993, 2.486691, 0.052783], [2.46266, 2.466386, 0.052783], [2.468565, 4.958493, 0.058185], [1.21527, 1.234209, 1.800943], [8.611227, 1.246738, 1.735378], [8.628382, 3.718868, 1.800943], [3.703661, 3.688954, 1.790939], [6.139993, 1.264123, 1.790939], [2.404896, 2.471528, 3.461396], [2.465892, 4.873684, 3.461483], [7.381427, -2.442662, 3.681471], [7.377761, 0.079392, 3.461483], [7.438758, 2.481548, 3.461396], [2.729803, 5.718297, 12.38931], [7.113851, -0.76522, 12.38931], [6.669237, 2.747985, 12.317623], [8.611227, 1.246738, 12.588335], [3.174418, 2.205091, 12.317623], [6.918449, 0.996778, 10.685949], [1.452128, 1.990994, 10.681229], [8.391526, 2.962082, 10.681229], [2.925204, 3.956299, 10.685949], [7.381427, -2.442662, 10.641939], [8.611227, 1.246738, 8.943597], [3.184698, 2.22484, 8.95425], [2.71327, 5.663345, 8.938881], [7.130384, -0.710269, 8.938881], [6.658955, 2.728237, 8.95425], [2.936913, 3.944875, 7.20368], [4.921827, 2.476538, 7.269823], [6.906739, 1.008202, 7.20368], [1.472885, 2.005943, 7.200974], [8.370769, 2.947133, 7.200974], [7.095043, -0.764634, 5.535525], [6.596467, 2.759468, 5.537073], [8.611227, 1.246738, 5.321523], [3.247187, 2.193608, 5.537073], [2.748611, 5.717711, 5.535525], [2.50644, 0.068499, 14.500853], [7.337214, 4.884578, 14.500853], [4.913908, -0.160907, 14.47642], [7.381427, -2.442662, 14.27984], [4.929747, 5.113984, 14.47642], [3.662214, 1.228357, 16.249904], [6.155009, -1.250124, 16.202699], [3.688644, 6.203201, 16.202699], [6.181441, 3.724719, 16.249904], [3.692027, -1.212862, 16.263914], [4.921827, 2.476538, 0.041045], [4.911675, 4.935705, 0.052783], [2.439871, 0.023276, 0.058185], [7.403782, 4.9298, 0.058185], [4.931978, 0.017372, 0.052783], [6.134242, 3.694704, 1.790939], [3.692027, -1.212862, 1.735378], [3.709412, 1.258372, 1.790939], [6.164155, -1.230018, 1.800943], [3.679498, 6.183095, 1.800943], [7.318973, 4.932473, 3.461483], [4.926838, -0.040393, 3.461396], [4.921827, 2.476538, 3.67484], [4.916817, 4.993469, 3.461396], [2.524681, 0.020603, 3.461483], [5.193274, 0.729129, 12.317623], [4.65038, 4.223947, 12.317623], [1.680067, 0.284516, 12.38931], [3.692027, -1.212862, 12.588335], [8.163586, 4.668561, 12.38931], [4.436284, 5.946237, 10.681229], [6.401587, 4.47316, 10.685949], [3.442066, 0.479916, 10.685949], [5.407371, -0.993161, 10.681229], [4.921827, 2.476538, 10.639403], [3.692027, -1.212862, 8.943597], [8.108635, 4.685096, 8.938881], [5.173525, 0.73941, 8.95425], [4.670128, 4.213666, 8.95425], [1.73502, 0.26798, 8.938881], [5.392422, -0.972404, 7.200974], [7.381427, -2.442662, 7.255687], [4.451233, 5.92548, 7.200974], [6.390163, 4.461451, 7.20368], [3.453489, 0.491626, 7.20368], [4.638897, 4.151178, 5.537073], [1.680653, 0.303324, 5.535525], [3.692027, -1.212862, 5.321523], [8.162999, 4.649753, 5.535525], [5.204757, 0.801899, 5.537073]]}, "relaxed_by_dft_angstrom": {"symbols": ["Ni", "Ni", "Ni", "Bi", "Ni", "Ni", "Ni", "Ni", "Ni", "Ni", "Ni", "Ni", "Ni", "Ni", "Ni", "Ni", "Ni", "Ni", "Ni", "Ni", "Ni", "Ni", "Ni", "Ni", "Ni", "Ni", "Ni", "Ni", "Ni", "Ni", "Ni", "Ni", "Ni", "Ni", "Ni", "Ni", "Ni", "Ni", "Ni", "Ni", "Ni", "Ni", "Ni", "Ni", "Ni", "Ni", "Ni", "Ni", "Ni", "Ni", "Ni", "Ni", "Ni", "Ni", "Ni", "Ni", "Ni", "Ni", "Ni", "Ni", "Ni", "Ni", "Ni", "Ni", "Ni", "Ni", "Ni", "Ni", "Ni", "Ni", "Ni", "Ni", "Ni", "Ni", "Ni", "Ni", "Ni", "Ni", "Ni", "Ni", "Ni", "Ni", "Ni", "Ni", "Ni", "Ni", "Ni", "Ni", "Ni", "Ni", "Ni", "Ni", "Ni", "Ni", "Ni", "Ni", "Ni", "Ni", "Ni", "Ni"], "cell": [[7.378801, -2.4596, 0.0], [2.4596, 7.378801, 0.0], [0.0, 0.0, 17.910358]], "positions": [[7.561755, 2.476309, 14.470421], [2.281899, 2.476768, 14.470421], [2.509999, 4.89278, 14.507365], [4.921827, 2.476538, 14.253062], [7.333655, 0.060297, 14.507365], [8.647391, 3.708624, 16.206067], [3.669283, 3.734395, 16.254652], [6.17437, 1.218682, 16.254652], [1.196262, 1.244452, 16.206067], [8.611227, 1.246738, 16.261611], [7.381427, -2.442662, 0.053739], [7.375667, -0.005318, 0.059349], [7.379989, 2.486341, 0.054868], [2.463664, 2.466735, 0.054868], [2.467987, 4.958394, 0.059349], [1.215525, 1.234202, 1.801462], [8.611227, 1.246738, 1.73491], [8.628129, 3.718875, 1.801462], [3.70365, 3.688372, 1.792705], [6.140004, 1.264704, 1.792705], [2.404854, 2.471626, 3.461647], [2.466188, 4.873972, 3.461492], [7.381427, -2.442662, 3.683318], [7.377466, 0.079104, 3.461492], [7.438799, 2.481451, 3.461647], [2.738754, 5.717066, 12.395509], [7.1049, -0.763989, 12.395509], [6.665132, 2.74652, 12.305445], [8.611227, 1.246738, 12.589548], [3.178521, 2.206556, 12.305445], [6.919001, 0.993159, 10.682339], [1.451931, 1.991863, 10.683705], [8.391723, 2.961213, 10.683705], [2.924652, 3.959917, 10.682339], [7.381427, -2.442662, 10.644128], [8.611227, 1.246738, 8.943158], [3.182987, 2.224771, 8.950528], [2.711629, 5.663553, 8.940246], [7.132024, -0.710477, 8.940246], [6.660667, 2.728305, 8.950528], [2.935809, 3.94639, 7.202844], [4.921827, 2.476538, 7.268945], [6.907844, 1.006686, 7.202844], [1.472631, 2.00567, 7.200454], [8.371022, 2.947407, 7.200454], [7.095819, -0.76465, 5.535223], [6.596673, 2.760979, 5.537416], [8.611227, 1.246738, 5.321468], [3.24698, 2.192098, 5.537416], [2.747835, 5.717726, 5.535223], [2.505585, 0.06471, 14.507365], [7.338068, 4.888366, 14.507365], [4.921597, -0.16339, 14.470421], [7.381427, -2.442662, 14.278511], [4.922056, 5.116467, 14.470421], [3.66397, 1.223995, 16.254652], [6.153913, -1.249026, 16.206067], [3.689741, 6.202103, 16.206067], [6.179683, 3.729082, 16.254652], [3.692027, -1.212862, 16.261611], [4.921827, 2.476538, 0.042564], [4.912024, 4.934701, 0.054868], [2.439971, 0.022698, 0.059349], [7.403683, 4.930378, 0.059349], [4.93163, 0.018376, 0.054868], [6.133661, 3.694715, 1.792705], [3.692027, -1.212862, 1.73491], [3.709993, 1.258362, 1.792705], [6.164163, -1.229764, 1.801462], [3.67949, 6.18284, 1.801462], [7.319261, 4.932177, 3.461492], [4.92674, -0.040434, 3.461647], [4.921827, 2.476538, 3.676367], [4.916914, 4.993511, 3.461647], [2.524393, 0.020899, 3.461492], [5.191809, 0.733233, 12.305445], [4.651845, 4.219844, 12.305445], [1.681299, 0.293465, 12.395509], [3.692027, -1.212862, 12.589548], [8.162354, 4.659611, 12.395509], [4.437152, 5.946434, 10.683705], [6.405206, 4.473713, 10.682339], [3.438448, 0.479364, 10.682339], [5.406502, -0.993358, 10.683705], [4.921827, 2.476538, 10.624453], [3.692027, -1.212862, 8.943158], [8.108842, 4.686736, 8.940246], [5.173594, 0.737698, 8.950528], [4.67006, 4.215379, 8.950528], [1.734812, 0.266341, 8.940246], [5.392695, -0.972657, 7.200454], [7.381427, -2.442662, 7.256322], [4.450958, 5.925734, 7.200454], [6.391679, 4.462556, 7.202844], [3.451975, 0.490521, 7.202844], [4.637386, 4.151385, 5.537416], [1.680639, 0.302546, 5.535223], [3.692027, -1.212862, 5.321468], [8.163015, 4.65053, 5.535223], [5.206267, 0.801692, 5.537416]]}}, {"cell": "Σ5(100) twist boundary with one Bi", "site": "in place of one Ni, 0.2 Å from site 1, with like sites only 2.27 Å apart, 11 neighbours at 2.42–2.93 Å and the next at 3.22", "energy_from_the_grain_eV": -1.095, "dft_version": "0.2.0", "k_mesh": [4, 4, 2], "energy_eV": -591084.0046756174, "stress_GPa": [[-0.2004, 0.0363, -0.2879], [0.0363, -0.5, -0.364], [-0.2879, -0.364, -2.096]], "total_site_moment_bohr_magnetons": 78.51, "start_made_by": "relaxation in the learned potential PET-OMat", "start_angstrom": {"symbols": ["Ni", "Ni", "Ni", "Ni", "Ni", "Ni", "Ni", "Ni", "Ni", "Ni", "Ni", "Ni", "Ni", "Ni", "Ni", "Ni", "Ni", "Ni", "Ni", "Ni", "Ni", "Ni", "Ni", "Ni", "Ni", "Ni", "Bi", "Ni", "Ni", "Ni", "Ni", "Ni", "Ni", "Ni", "Ni", "Ni", "Ni", "Ni", "Ni", "Ni", "Ni", "Ni", "Ni", "Ni", "Ni", "Ni", "Ni", "Ni", "Ni", "Ni", "Ni", "Ni", "Ni", "Ni", "Ni", "Ni", "Ni", "Ni", "Ni", "Ni", "Ni", "Ni", "Ni", "Ni", "Ni", "Ni", "Ni", "Ni", "Ni", "Ni", "Ni", "Ni", "Ni", "Ni", "Ni", "Ni", "Ni", "Ni", "Ni", "Ni", "Ni", "Ni", "Ni", "Ni", "Ni", "Ni", "Ni", "Ni", "Ni", "Ni", "Ni", "Ni", "Ni", "Ni", "Ni", "Ni", "Ni", "Ni", "Ni", "Ni"], "cell": [[7.378801, -2.4596, 0.0], [2.4596, 7.378801, 0.0], [0.0, 0.0, 17.910358]], "positions": [[7.495412, 2.632289, 14.458819], [2.499649, 2.55545, 14.545568], [2.529264, 4.918126, 14.518722], [4.95877, 2.521801, 14.30908], [7.507452, 0.2203, 14.673513], [8.694576, 3.78886, 16.211786], [3.78421, 3.76478, 16.207963], [6.206152, 1.384086, 16.220176], [1.319283, 1.28573, 16.205685], [8.707747, 1.362475, 16.294519], [7.463994, -2.371699, 0.037058], [7.447176, 0.08736, 0.026385], [7.43866, 2.57522, 0.044967], [2.541824, 2.536276, 0.043416], [2.557693, 5.027568, 0.054026], [1.285314, 1.304331, 1.788014], [8.669451, 1.326342, 1.720279], [8.695856, 3.789035, 1.780258], [3.777174, 3.761115, 1.778047], [6.21493, 1.335084, 1.788385], [2.470161, 2.566228, 3.423483], [2.537736, 4.937148, 3.438341], [7.420078, -2.410909, 3.654169], [7.443721, 0.127596, 3.452076], [7.514606, 2.569059, 3.488509], [2.74709, 5.669283, 12.380064], [6.976478, -0.810876, 12.554421], [6.468968, 2.590802, 12.383937], [8.62989, 1.350039, 12.646017], [3.089928, 2.183608, 12.38931], [6.791604, 0.970341, 10.642831], [1.424734, 1.945274, 10.659286], [8.301629, 2.856285, 10.674405], [2.873171, 3.897927, 10.690197], [7.315862, -2.569287, 10.611941], [8.535064, 1.169499, 8.932175], [3.114407, 2.16716, 8.914315], [2.64892, 5.574295, 8.922591], [7.052729, -0.785822, 8.947845], [6.572413, 2.666377, 8.924522], [2.867752, 3.873233, 7.181004], [4.844484, 2.416502, 7.240674], [6.841556, 0.931478, 7.195024], [1.395213, 1.932192, 7.179104], [8.299683, 2.877973, 7.19962], [7.016618, -0.818148, 5.488018], [6.535031, 2.671541, 5.533844], [8.581663, 1.206158, 5.315922], [3.174235, 2.100043, 5.507538], [2.666408, 5.666467, 5.549897], [2.635318, 0.105852, 14.463448], [7.399437, 5.064489, 14.553335], [5.020307, 0.067482, 14.561358], [7.496794, -2.511835, 14.390171], [4.976162, 5.048469, 14.486908], [3.776128, 1.334979, 16.212032], [6.243301, -1.155097, 16.223865], [3.774144, 6.231465, 16.203015], [6.203356, 3.787686, 16.189307], [3.753519, -1.124976, 16.253346], [4.99567, 2.561769, 0.045124], [4.988103, 5.00528, 0.044166], [2.525795, 0.097477, 0.045841], [7.455462, 5.001189, 0.036061], [5.006331, 0.105063, 0.035234], [6.205671, 3.763714, 1.794659], [3.755202, -1.133285, 1.726256], [3.776907, 1.325626, 1.778814], [6.237246, -1.157868, 1.76555], [3.757786, 6.259024, 1.799525], [7.393908, 5.024853, 3.424544], [5.002496, 0.015463, 3.437145], [4.959684, 2.5022, 3.65533], [4.986274, 5.049636, 3.456051], [2.599023, 0.114683, 3.493137], [4.921586, 0.786003, 12.380063], [4.577021, 4.08295, 12.422635], [1.747736, 0.138644, 12.358696], [3.68252, -1.336314, 12.602152], [8.045179, 4.356863, 12.477967], [4.413515, 5.828202, 10.676297], [6.32502, 4.339908, 10.713482], [3.363129, 0.432298, 10.641878], [5.261282, -1.07825, 10.6616], [4.808223, 2.417115, 10.62526], [3.61105, -1.30408, 8.922109], [8.028126, 4.604008, 8.93895], [5.091208, 0.669476, 8.925409], [4.60446, 4.137676, 8.929343], [1.657996, 0.194303, 8.928842], [5.33071, -1.047604, 7.190273], [7.299526, -2.502333, 7.251377], [4.382098, 5.852399, 7.184963], [6.32115, 4.392733, 7.171351], [3.37903, 0.416959, 7.198651], [4.556712, 4.098935, 5.484473], [1.609576, 0.215408, 5.534285], [3.665164, -1.250659, 5.317846], [8.096846, 4.564021, 5.507584], [5.129402, 0.743838, 5.550305]]}, "relaxed_by_dft_angstrom": {"symbols": ["Ni", "Ni", "Ni", "Ni", "Ni", "Ni", "Ni", "Ni", "Ni", "Ni", "Ni", "Ni", "Ni", "Ni", "Ni", "Ni", "Ni", "Ni", "Ni", "Ni", "Ni", "Ni", "Ni", "Ni", "Ni", "Ni", "Bi", "Ni", "Ni", "Ni", "Ni", "Ni", "Ni", "Ni", "Ni", "Ni", "Ni", "Ni", "Ni", "Ni", "Ni", "Ni", "Ni", "Ni", "Ni", "Ni", "Ni", "Ni", "Ni", "Ni", "Ni", "Ni", "Ni", "Ni", "Ni", "Ni", "Ni", "Ni", "Ni", "Ni", "Ni", "Ni", "Ni", "Ni", "Ni", "Ni", "Ni", "Ni", "Ni", "Ni", "Ni", "Ni", "Ni", "Ni", "Ni", "Ni", "Ni", "Ni", "Ni", "Ni", "Ni", "Ni", "Ni", "Ni", "Ni", "Ni", "Ni", "Ni", "Ni", "Ni", "Ni", "Ni", "Ni", "Ni", "Ni", "Ni", "Ni", "Ni", "Ni", "Ni"], "cell": [[7.378801, -2.4596, 0.0], [2.4596, 7.378801, 0.0], [0.0, 0.0, 17.910358]], "positions": [[7.500669, 2.63307, 14.455304], [2.501506, 2.569459, 14.54966], [2.539603, 4.929991, 14.521123], [4.964086, 2.530674, 14.306279], [7.506618, 0.213227, 14.68368], [8.700404, 3.792429, 16.212403], [3.788432, 3.77142, 16.210971], [6.207406, 1.387602, 16.21988], [1.328168, 1.290461, 16.212003], [8.709334, 1.368353, 16.290793], [7.469659, -2.365861, 0.039222], [7.453151, 0.09361, 0.029171], [7.442245, 2.576181, 0.044202], [2.546643, 2.540616, 0.042911], [2.560464, 5.03356, 0.051733], [1.292699, 1.310152, 1.787716], [8.676411, 1.337115, 1.720844], [8.701957, 3.794234, 1.781853], [3.782965, 3.76633, 1.774306], [6.220485, 1.339871, 1.790877], [2.477709, 2.577881, 3.421855], [2.55038, 4.943216, 3.437049], [7.425799, -2.4064, 3.651895], [7.453526, 0.131686, 3.451835], [7.523325, 2.580675, 3.494516], [2.734381, 5.662094, 12.371343], [6.964868, -0.810197, 12.553603], [6.467533, 2.591662, 12.381186], [8.63207, 1.337599, 12.646043], [3.090551, 2.162367, 12.397189], [6.792313, 0.96822, 10.631365], [1.428086, 1.938973, 10.659057], [8.297941, 2.850825, 10.668772], [2.870885, 3.891773, 10.692668], [7.306244, -2.57408, 10.608089], [8.531799, 1.162265, 8.928697], [3.111113, 2.162699, 8.914624], [2.644557, 5.568656, 8.922975], [7.053441, -0.789067, 8.943284], [6.568638, 2.661443, 8.923352], [2.86165, 3.868052, 7.178916], [4.835151, 2.411062, 7.240126], [6.838634, 0.92629, 7.193281], [1.392719, 1.923963, 7.176464], [8.295383, 2.872061, 7.202922], [7.007662, -0.823134, 5.480316], [6.527746, 2.66113, 5.53452], [8.576235, 1.20021, 5.317524], [3.165849, 2.087238, 5.504956], [2.655998, 5.660189, 5.553348], [2.64108, 0.121931, 14.462555], [7.404216, 5.064904, 14.557519], [5.026723, 0.070928, 14.569125], [7.491115, -2.505103, 14.395876], [4.982804, 5.058295, 14.483076], [3.782277, 1.343134, 16.211645], [6.244269, -1.15358, 16.235116], [3.777618, 6.238479, 16.200259], [6.207555, 3.791365, 16.189457], [3.756733, -1.115128, 16.254801], [5.001531, 2.570086, 0.045537], [4.993018, 5.012117, 0.043387], [2.530025, 0.100383, 0.04866], [7.458781, 5.001926, 0.036556], [5.010632, 0.111456, 0.037489], [6.212865, 3.768831, 1.795423], [3.760521, -1.124178, 1.726929], [3.783936, 1.332655, 1.779998], [6.242968, -1.154532, 1.762857], [3.763283, 6.263134, 1.802063], [7.400766, 5.036423, 3.423744], [5.015108, 0.022014, 3.434998], [4.965747, 2.508331, 3.652721], [4.995076, 5.054978, 3.457312], [2.608937, 0.127344, 3.500055], [4.926305, 0.7872, 12.381368], [4.565562, 4.079816, 12.427247], [1.739008, 0.119534, 12.361889], [3.67977, -1.335696, 12.601681], [8.029945, 4.347291, 12.478973], [4.404827, 5.825164, 10.672781], [6.319718, 4.337267, 10.710425], [3.35924, 0.423616, 10.644327], [5.254702, -1.080814, 10.654763], [4.802483, 2.407668, 10.624297], [3.602537, -1.308867, 8.922274], [8.023323, 4.603081, 8.936365], [5.086613, 0.663288, 8.922275], [4.601141, 4.131378, 8.929279], [1.653682, 0.189715, 8.927447], [5.325139, -1.051433, 7.187538], [7.290238, -2.50697, 7.250432], [4.37555, 5.846314, 7.185815], [6.316244, 4.385683, 7.170836], [3.374737, 0.409237, 7.200417], [4.546913, 4.094136, 5.477705], [1.601398, 0.203397, 5.534105], [3.658754, -1.256421, 5.32103], [8.086524, 4.552713, 5.507156], [5.12168, 0.737497, 5.553472]]}}], "run_times": ["r²SCAN equation of state in the DFT code (1 atoms): 30 s on 16 vCPUs (AMD EPYC).", "vibrations with the learned potential PET-OMat (108 atoms): 71 s on 16 vCPUs (AMD EPYC).", "search for sites, and vibrations, with the learned potential PET-OMat, 4 runs (88 to 108 atoms): 84 to 197 s each on 16 vCPUs (AMD EPYC, Intel Xeon).", "r²SCAN relaxation, 4 runs (100 to 108 atoms): 260 to 501 s each on 16 vCPUs (AMD EPYC).", "search for the boundary's structure with the learned potential PET-OMat, 3 runs (88 to 100 atoms): 43 to 80 s each on 16 vCPUs (AMD EPYC, Intel Xeon).", "r²SCAN relaxation, 9 runs (88 to 100 atoms): 182 to 1,616 s each on 60 vCPUs (AMD EPYC)."]}